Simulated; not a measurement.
{"material": "Ba in W at 450 K", "family": "solutes at the grain boundaries of liners, plugs and other chip metals", "design": {"metal": "W", "solute": "Ba", "kelvin": 450}, "subject": "A solute's segregation to high-angle grain boundaries of a metal", "method": "The DFT code: r²SCAN with PAW at 420 eV and Gaussian smearing of 0.2 eV, extrapolated to none, with spin where the host is Co, and a starting spin on solutes that may keep one. One solute lies in a crystal of 96 to 128 atoms, or at one of three high-angle boundaries in a periodic bicrystal of 80 to 112. The learned potential PET-OMat (or PET-MAD, for Ti, and for O and F in Co, Mo and W) picks up to four sites at each, and DFT relaxes them. The boundaries' widths, the harmonic vibrations and the thermal expansion come from such a potential. White and Coghlan's isotherm combines the sites. Each energy is corrected, from DFT's stress, for the strain that the cell would release if the grain could swell or the boundary widen. The boundary's stiffness is the potential's.", "check_against_measurements": {"summary": "No usable free energy of one solute was found measured in any of these metals, so the checks are on others. On fourteen pairs in Cu, Ni, Al, Pt and Nb, the change between two solutes was 0.28 eV off, against 0.46 for predicting no change, and on ten in Fe it was 0.55 against 0.35, mostly since P and S were 1.1 and 0.7 eV too strong, with nearly every large change in the right direction. The measured values were about 0.6 of ours, so the error grows with the strength. Four pairs in hcp metals were checked, which is too few for a verdict. Ca and Y in Mg (−0.37 and −0.25 eV) were near the −0.32 and −0.27 that we derived from single boundaries' profiles (Mouhib 2024, whose own value from the peak is about −0.16, and Robson 2016). Co and Cr in Zr were too strong by 1.2 and 0.5 eV, against tracer diffusion's −0.07 and 0 (Corvalán Moya 2007), and the cause is unchecked. In an as-grown Ru film, which needn't be at equilibrium, one impurity that segregates in our calculation wasn't enriched at the boundaries (Wang and co-workers). Nothing checks the deepest site or the added volume, and the clean boundaries' energies, which the reports print, failed a check against hot metals, by threefold in W and Mo.", "properties": {"free energy of segregation to the boundaries": {"bar": "unchecked", "least_change_taken_as_resolved": "0.7 eV"}}, "failed": {"a clean boundary's energy": "an error in a change of 0.60 in the logarithm, against a bar of 0.30 and 0.50 for predicting no change"}}, "limits": "Three ordered boundaries stand for a polycrystal's. The sites fill independently, so solutes neither attract nor repel one another, beyond their own images 5 to 10 Å away. Whether the solute would dissolve or precipitate isn't tested. A site is set aside if the boundary rebuilds around it and stays so without the solute. In the small cell one grain can slide about 1 Å towards a solute. Such sites are kept, and their number is rough. A solute with no preference comes out near −0.05 eV, since the sites that are counted can make several monolayers. The boundaries in Ti, hcp Co and Au include twins or other boundaries of low energy, since some that are more general rebuild in the potential. r²SCAN in the DFT code gives hcp Co a fault of −75 mJ/m², against a measured 27 (Korner 1983), and magnetises Pd, which is held nonmagnetic here. The causes are unchecked. A solute with spin starts from one state in each cell, and no lower one is sought. In test cells of non-magnetic metals, of which only Cu's had a grain boundary, other starts lowered none by more than 0.13 eV, except Co in Au (0.7 eV). At the twist boundaries of Ti and hcp Co, the k-mesh lacks some of the cell's symmetry along its long axis, which the DFT code may warn of. The effect wasn't measured.", "values": [{"property": "volume that one dissolved atom adds", "value": 7.55, "unit": "Å³"}, {"property": "free energy of segregation to the boundaries", "value": -3.058, "unit": "eV"}, {"property": "segregation energy at the deepest site that was calculated", "value": -4.056, "unit": "eV"}], "free_energy_of_segregation_eV_by_kelvin": {"400": -3.054, "500": -3.062, "600": -3.071, "700": -3.08, "800": -3.088, "900": -3.093}, "report": "W is bcc here, with a = 3.169 Å and a bulk modulus of 320 GPa.\nIn the grain, Ba (in place of one W, 14 neighbours at 2.79–3.25 Å and the next at 4.49) changes the volume by +7.55 Å³, or +47% of one W atom's. The learned potential PET-OMat relaxed that cell, and r²SCAN relaxed it further.\nThe energy to move one Ba from the grain to each site, without vibrations, so that a negative one attracts it. The learned potential PET-OMat picked and first relaxed these sites, and r²SCAN in the DFT code relaxed them further wherever its forces asked for that. A site's number names a place in that clean boundary, and is the same for every solute in this metal. Its count can take in other sites that are nearly alike.\n  Σ3(111) tilt, clean 2.58 J/m² at 0 K:\n    -3.03 eV, counted as 11.5 sites/nm² (in place of one W, 0.7 Å from site 2, 17 neighbours at 2.72–3.65 Å and the next at 4.54)\n    -2.92 eV, counted as 5.7 sites/nm² (in place of one W, 0.0 Å from site 3, 14 neighbours at 2.98–3.35 Å and the next at 4.48)\n  Σ5(310) tilt, clean 2.38 J/m² at 0 K:\n    -2.52 eV, counted as 6.3 sites/nm² (in place of one W, 0.3 Å from site 2, 14 neighbours at 2.74–3.48 Å and the next at 4.08)\n    -2.34 eV, counted as 12.6 sites/nm² (in place of one W, 0.4 Å from site 1, with like sites only 2.57 Å apart, 13 neighbours at 2.51–3.46 Å and the next at 3.72)\n  Σ5(210) tilt, clean 2.93 J/m² at 0 K:\n    -4.06 eV, counted as 4.5 sites/nm² (in place of one W, 0.3 Å from site 1, 1 neighbour at 2.56 Å and the next at 2.98)\n    -3.76 eV, counted as 4.5 sites/nm² (in place of one W, 0.3 Å from site 4, 1 neighbour at 2.54 Å and the next at 3.00)\n    Sites set aside, since the metal stayed rebuilt in the potential once the solute was gone: 4.\nTo the three boundaries together, at 450 K and a quarter of a monolayer, the free energy of segregation is -3.06 eV. It would be -3.06 without the vibrations and thermal expansion, which are the learned potential's, on the structures that it relaxed.", "cells": [{"cell": "clean grain", "k_mesh": [6, 6, 6], "energy_eV": -1330853.9643856292, "stress_GPa": [[0.0317, 0.0, -0.0], [0.0, 0.0317, 0.0], [-0.0, 0.0, 0.0317]], "total_site_moment_bohr_magnetons": 0.0, "start_made_by": "the ideal lattice", "start_angstrom": {"symbols": ["W", "W", "W", "W", "W", "W", "W", "W", "W", "W", "W", "W", "W", "W", "W", "W", "W", "W", "W", "W", "W", "W", "W", "W", "W", "W", "W", "W", "W", "W", "W", "W", "W", "W", "W", "W", "W", "W", "W", "W", "W", "W", "W", "W", "W", "W", "W", "W", "W", "W", "W", "W", "W", "W", "W", "W", "W", "W", "W", "W", "W", "W", "W", "W", "W", "W", "W", "W", "W", "W", "W", "W", "W", "W", "W", "W", "W", "W", "W", "W", "W", "W", "W", "W", "W", "W", "W", "W", "W", "W", "W", "W", "W", "W", "W", "W", "W", "W", "W", "W", "W", "W", "W", "W", "W", "W", "W", "W", "W", "W", "W", "W", "W", "W", "W", "W", "W", "W", "W", "W", "W", "W", "W", "W", "W", "W", "W", "W"], "cell": [[12.6752, 0.0, 0.0], [0.0, 12.6752, 0.0], [0.0, 0.0, 12.6752]], "positions": [[0.0, 0.0, 0.0], [1.5844, 1.5844, 1.5844], [0.0, 0.0, 3.1688], [1.5844, 1.5844, 4.7532], [0.0, 0.0, 6.3376], [1.5844, 1.5844, 7.922], [0.0, 0.0, 9.5064], [1.5844, 1.5844, 11.0908], [0.0, 3.1688, 0.0], [1.5844, 4.7532, 1.5844], [0.0, 3.1688, 3.1688], [1.5844, 4.7532, 4.7532], [0.0, 3.1688, 6.3376], [1.5844, 4.7532, 7.922], [0.0, 3.1688, 9.5064], [1.5844, 4.7532, 11.0908], [0.0, 6.3376, 0.0], [1.5844, 7.922, 1.5844], [0.0, 6.3376, 3.1688], [1.5844, 7.922, 4.7532], [0.0, 6.3376, 6.3376], [1.5844, 7.922, 7.922], [0.0, 6.3376, 9.5064], [1.5844, 7.922, 11.0908], [0.0, 9.5064, 0.0], [1.5844, 11.0908, 1.5844], [0.0, 9.5064, 3.1688], [1.5844, 11.0908, 4.7532], [0.0, 9.5064, 6.3376], [1.5844, 11.0908, 7.922], [0.0, 9.5064, 9.5064], [1.5844, 11.0908, 11.0908], [3.1688, 0.0, 0.0], [4.7532, 1.5844, 1.5844], [3.1688, 0.0, 3.1688], [4.7532, 1.5844, 4.7532], [3.1688, 0.0, 6.3376], [4.7532, 1.5844, 7.922], [3.1688, 0.0, 9.5064], [4.7532, 1.5844, 11.0908], [3.1688, 3.1688, 0.0], [4.7532, 4.7532, 1.5844], [3.1688, 3.1688, 3.1688], [4.7532, 4.7532, 4.7532], [3.1688, 3.1688, 6.3376], [4.7532, 4.7532, 7.922], [3.1688, 3.1688, 9.5064], [4.7532, 4.7532, 11.0908], [3.1688, 6.3376, 0.0], [4.7532, 7.922, 1.5844], [3.1688, 6.3376, 3.1688], [4.7532, 7.922, 4.7532], [3.1688, 6.3376, 6.3376], [4.7532, 7.922, 7.922], [3.1688, 6.3376, 9.5064], [4.7532, 7.922, 11.0908], [3.1688, 9.5064, 0.0], [4.7532, 11.0908, 1.5844], [3.1688, 9.5064, 3.1688], [4.7532, 11.0908, 4.7532], [3.1688, 9.5064, 6.3376], [4.7532, 11.0908, 7.922], [3.1688, 9.5064, 9.5064], [4.7532, 11.0908, 11.0908], [6.3376, 0.0, 0.0], [7.922, 1.5844, 1.5844], [6.3376, 0.0, 3.1688], [7.922, 1.5844, 4.7532], [6.3376, 0.0, 6.3376], [7.922, 1.5844, 7.922], [6.3376, 0.0, 9.5064], [7.922, 1.5844, 11.0908], [6.3376, 3.1688, 0.0], [7.922, 4.7532, 1.5844], [6.3376, 3.1688, 3.1688], [7.922, 4.7532, 4.7532], [6.3376, 3.1688, 6.3376], [7.922, 4.7532, 7.922], [6.3376, 3.1688, 9.5064], [7.922, 4.7532, 11.0908], [6.3376, 6.3376, 0.0], [7.922, 7.922, 1.5844], [6.3376, 6.3376, 3.1688], [7.922, 7.922, 4.7532], [6.3376, 6.3376, 6.3376], [7.922, 7.922, 7.922], [6.3376, 6.3376, 9.5064], [7.922, 7.922, 11.0908], [6.3376, 9.5064, 0.0], [7.922, 11.0908, 1.5844], [6.3376, 9.5064, 3.1688], [7.922, 11.0908, 4.7532], [6.3376, 9.5064, 6.3376], [7.922, 11.0908, 7.922], [6.3376, 9.5064, 9.5064], [7.922, 11.0908, 11.0908], [9.5064, 0.0, 0.0], [11.0908, 1.5844, 1.5844], [9.5064, 0.0, 3.1688], [11.0908, 1.5844, 4.7532], [9.5064, 0.0, 6.3376], [11.0908, 1.5844, 7.922], [9.5064, 0.0, 9.5064], [11.0908, 1.5844, 11.0908], [9.5064, 3.1688, 0.0], [11.0908, 4.7532, 1.5844], [9.5064, 3.1688, 3.1688], [11.0908, 4.7532, 4.7532], [9.5064, 3.1688, 6.3376], [11.0908, 4.7532, 7.922], [9.5064, 3.1688, 9.5064], [11.0908, 4.7532, 11.0908], [9.5064, 6.3376, 0.0], [11.0908, 7.922, 1.5844], [9.5064, 6.3376, 3.1688], [11.0908, 7.922, 4.7532], [9.5064, 6.3376, 6.3376], [11.0908, 7.922, 7.922], [9.5064, 6.3376, 9.5064], [11.0908, 7.922, 11.0908], [9.5064, 9.5064, 0.0], [11.0908, 11.0908, 1.5844], [9.5064, 9.5064, 3.1688], [11.0908, 11.0908, 4.7532], [9.5064, 9.5064, 6.3376], [11.0908, 11.0908, 7.922], [9.5064, 9.5064, 9.5064], [11.0908, 11.0908, 11.0908]]}, "relaxed_by_dft_angstrom": {"symbols": ["W", "W", "W", "W", "W", "W", "W", "W", "W", "W", "W", "W", "W", "W", "W", "W", "W", "W", "W", "W", "W", "W", "W", "W", "W", "W", "W", "W", "W", "W", "W", "W", "W", "W", "W", "W", "W", "W", "W", "W", "W", "W", "W", "W", "W", "W", "W", "W", "W", "W", "W", "W", "W", "W", "W", "W", "W", "W", "W", "W", "W", "W", "W", "W", "W", "W", "W", "W", "W", "W", "W", "W", "W", "W", "W", "W", "W", "W", "W", "W", "W", "W", "W", "W", "W", "W", "W", "W", "W", "W", "W", "W", "W", "W", "W", "W", "W", "W", "W", "W", "W", "W", "W", "W", "W", "W", "W", "W", "W", "W", "W", "W", "W", "W", "W", "W", "W", "W", "W", "W", "W", "W", "W", "W", "W", "W", "W", "W"], "cell": [[12.6752, 0.0, 0.0], [0.0, 12.6752, 0.0], [0.0, 0.0, 12.6752]], "positions": [[-0.0, -0.0, -0.0], [1.5844, 1.5844, 1.5844], [-0.0, -0.0, 3.1688], [1.5844, 1.5844, 4.7532], [-0.0, -0.0, 6.3376], [1.5844, 1.5844, 7.922], [-0.0, -0.0, 9.5064], [1.5844, 1.5844, 11.0908], [-0.0, 3.1688, -0.0], [1.5844, 4.7532, 1.5844], [-0.0, 3.1688, 3.1688], [1.5844, 4.7532, 4.7532], [-0.0, 3.1688, 6.3376], [1.5844, 4.7532, 7.922], [-0.0, 3.1688, 9.5064], [1.5844, 4.7532, 11.0908], [-0.0, 6.3376, -0.0], [1.5844, 7.922, 1.5844], [-0.0, 6.3376, 3.1688], [1.5844, 7.922, 4.7532], [-0.0, 6.3376, 6.3376], [1.5844, 7.922, 7.922], [-0.0, 6.3376, 9.5064], [1.5844, 7.922, 11.0908], [-0.0, 9.5064, -0.0], [1.5844, 11.0908, 1.5844], [-0.0, 9.5064, 3.1688], [1.5844, 11.0908, 4.7532], [-0.0, 9.5064, 6.3376], [1.5844, 11.0908, 7.922], [-0.0, 9.5064, 9.5064], [1.5844, 11.0908, 11.0908], [3.1688, -0.0, -0.0], [4.7532, 1.5844, 1.5844], [3.1688, -0.0, 3.1688], [4.7532, 1.5844, 4.7532], [3.1688, -0.0, 6.3376], [4.7532, 1.5844, 7.922], [3.1688, -0.0, 9.5064], [4.7532, 1.5844, 11.0908], [3.1688, 3.1688, -0.0], [4.7532, 4.7532, 1.5844], [3.1688, 3.1688, 3.1688], [4.7532, 4.7532, 4.7532], [3.1688, 3.1688, 6.3376], [4.7532, 4.7532, 7.922], [3.1688, 3.1688, 9.5064], [4.7532, 4.7532, 11.0908], [3.1688, 6.3376, -0.0], [4.7532, 7.922, 1.5844], [3.1688, 6.3376, 3.1688], [4.7532, 7.922, 4.7532], [3.1688, 6.3376, 6.3376], [4.7532, 7.922, 7.922], [3.1688, 6.3376, 9.5064], [4.7532, 7.922, 11.0908], [3.1688, 9.5064, -0.0], [4.7532, 11.0908, 1.5844], [3.1688, 9.5064, 3.1688], [4.7532, 11.0908, 4.7532], [3.1688, 9.5064, 6.3376], [4.7532, 11.0908, 7.922], [3.1688, 9.5064, 9.5064], [4.7532, 11.0908, 11.0908], [6.3376, -0.0, -0.0], [7.922, 1.5844, 1.5844], [6.3376, -0.0, 3.1688], [7.922, 1.5844, 4.7532], [6.3376, -0.0, 6.3376], [7.922, 1.5844, 7.922], [6.3376, -0.0, 9.5064], [7.922, 1.5844, 11.0908], [6.3376, 3.1688, -0.0], [7.922, 4.7532, 1.5844], [6.3376, 3.1688, 3.1688], [7.922, 4.7532, 4.7532], [6.3376, 3.1688, 6.3376], [7.922, 4.7532, 7.922], [6.3376, 3.1688, 9.5064], [7.922, 4.7532, 11.0908], [6.3376, 6.3376, -0.0], [7.922, 7.922, 1.5844], [6.3376, 6.3376, 3.1688], [7.922, 7.922, 4.7532], [6.3376, 6.3376, 6.3376], [7.922, 7.922, 7.922], [6.3376, 6.3376, 9.5064], [7.922, 7.922, 11.0908], [6.3376, 9.5064, -0.0], [7.922, 11.0908, 1.5844], [6.3376, 9.5064, 3.1688], [7.922, 11.0908, 4.7532], [6.3376, 9.5064, 6.3376], [7.922, 11.0908, 7.922], [6.3376, 9.5064, 9.5064], [7.922, 11.0908, 11.0908], [9.5064, -0.0, -0.0], [11.0908, 1.5844, 1.5844], [9.5064, -0.0, 3.1688], [11.0908, 1.5844, 4.7532], [9.5064, -0.0, 6.3376], [11.0908, 1.5844, 7.922], [9.5064, -0.0, 9.5064], [11.0908, 1.5844, 11.0908], [9.5064, 3.1688, -0.0], [11.0908, 4.7532, 1.5844], [9.5064, 3.1688, 3.1688], [11.0908, 4.7532, 4.7532], [9.5064, 3.1688, 6.3376], [11.0908, 4.7532, 7.922], [9.5064, 3.1688, 9.5064], [11.0908, 4.7532, 11.0908], [9.5064, 6.3376, -0.0], [11.0908, 7.922, 1.5844], [9.5064, 6.3376, 3.1688], [11.0908, 7.922, 4.7532], [9.5064, 6.3376, 6.3376], [11.0908, 7.922, 7.922], [9.5064, 6.3376, 9.5064], [11.0908, 7.922, 11.0908], [9.5064, 9.5064, -0.0], [11.0908, 11.0908, 1.5844], [9.5064, 9.5064, 3.1688], [11.0908, 11.0908, 4.7532], [9.5064, 9.5064, 6.3376], [11.0908, 11.0908, 7.922], [9.5064, 9.5064, 9.5064], [11.0908, 11.0908, 11.0908]]}}, {"cell": "grain with one Ba", "site": "in place of one W, 14 neighbours at 2.79–3.25 Å and the next at 4.49", "energy_from_the_grain_eV": 0.0, "k_mesh": [6, 6, 6], "energy_eV": -1326413.6637795188, "stress_GPa": [[-1.1539, 0.0, -0.0], [0.0, -1.1539, -0.0], [-0.0, -0.0, -1.1539]], "total_site_moment_bohr_magnetons": 0.0, "start_made_by": "relaxation in the learned potential PET-OMat", "start_angstrom": {"symbols": ["Ba", "W", "W", "W", "W", "W", "W", "W", "W", "W", "W", "W", "W", "W", "W", "W", "W", "W", "W", "W", "W", "W", "W", "W", "W", "W", "W", "W", "W", "W", "W", "W", "W", "W", "W", "W", "W", "W", "W", "W", "W", "W", "W", "W", "W", "W", "W", "W", "W", "W", "W", "W", "W", "W", "W", "W", "W", "W", "W", "W", "W", "W", "W", "W", "W", "W", "W", "W", "W", "W", "W", "W", "W", "W", "W", "W", "W", "W", "W", "W", "W", "W", "W", "W", "W", "W", "W", "W", "W", "W", "W", "W", "W", "W", "W", "W", "W", "W", "W", "W", "W", "W", "W", "W", "W", "W", "W", "W", "W", "W", "W", "W", "W", "W", "W", "W", "W", "W", "W", "W", "W", "W", "W", "W", "W", "W", "W", "W"], "cell": [[12.6752, 0.0, 0.0], [0.0, 12.6752, 0.0], [0.0, 0.0, 12.6752]], "positions": [[0.000457, 0.001355, 0.004553], [1.6315, 1.632398, 1.635595], [0.000457, 0.001355, 3.252698], [1.590499, 1.591398, 4.77391], [0.000457, 0.001355, 6.342153], [1.590499, 1.591398, 7.910395], [0.000457, 0.001355, 9.431607], [1.6315, 1.632398, 11.04871], [0.000457, 3.249501, 0.004553], [1.590499, 4.770713, 1.594595], [0.000457, 3.180705, 3.183902], [1.586489, 4.756618, 4.759815], [0.000457, 3.174121, 6.342153], [1.586489, 4.756618, 7.924491], [0.000457, 3.180705, 9.500403], [1.590499, 4.770713, 11.089711], [0.000457, 6.338955, 0.004553], [1.590499, 7.907198, 1.594595], [0.000457, 6.338955, 3.177319], [1.586489, 7.921293, 4.759815], [0.000457, 6.338955, 6.342153], [1.586489, 7.921293, 7.924491], [0.000457, 6.338955, 9.506987], [1.590499, 7.907198, 11.089711], [0.000457, 9.42841, 0.004553], [1.6315, 11.045513, 1.635595], [0.000457, 9.497206, 3.183902], [1.590499, 11.086513, 4.77391], [0.000457, 9.50379, 6.342153], [1.590499, 11.086513, 7.910395], [0.000457, 9.497206, 9.500403], [1.6315, 11.045513, 11.04871], [3.248603, 0.001355, 0.004553], [4.769815, 1.591398, 1.594595], [3.179806, 0.001355, 3.183902], [4.755719, 1.587387, 4.759815], [3.173223, 0.001355, 6.342153], [4.755719, 1.587387, 7.924491], [3.179806, 0.001355, 9.500403], [4.769815, 1.591398, 11.089711], [3.179806, 3.180705, 0.004553], [4.755719, 4.756618, 1.590585], [3.171445, 3.172344, 3.175541], [4.756238, 4.757137, 4.760334], [3.173419, 3.174317, 6.342153], [4.756238, 4.757137, 7.923972], [3.171445, 3.172344, 9.508765], [4.755719, 4.756618, 11.093721], [3.173223, 6.338955, 0.004553], [4.755719, 7.921293, 1.590585], [3.173419, 6.338955, 3.177514], [4.756238, 7.920774, 4.760334], [3.171025, 6.338955, 6.342153], [4.756238, 7.920774, 7.923972], [3.173419, 6.338955, 9.506791], [4.755719, 7.921293, 11.093721], [3.179806, 9.497206, 0.004553], [4.769815, 11.086513, 1.594595], [3.171445, 9.505567, 3.175541], [4.755719, 11.090523, 4.759815], [3.173419, 9.503594, 6.342153], [4.755719, 11.090523, 7.924491], [3.171445, 9.505567, 9.508765], [4.769815, 11.086513, 11.089711], [6.338057, 0.001355, 0.004553], [7.9063, 1.591398, 1.594595], [6.338057, 0.001355, 3.177319], [7.920395, 1.587387, 4.759815], [6.338057, 0.001355, 6.342153], [7.920395, 1.587387, 7.924491], [6.338057, 0.001355, 9.506987], [7.9063, 1.591398, 11.089711], [6.338057, 3.174121, 0.004553], [7.920395, 4.756618, 1.590585], [6.338057, 3.174317, 3.177514], [7.919876, 4.757137, 4.760334], [6.338057, 3.171923, 6.342153], [7.919876, 4.757137, 7.923972], [6.338057, 3.174317, 9.506791], [7.920395, 4.756618, 11.093721], [6.338057, 6.338955, 0.004553], [7.920395, 7.921293, 1.590585], [6.338057, 6.338955, 3.17512], [7.919876, 7.920774, 4.760334], [6.338057, 6.338955, 6.342153], [7.919876, 7.920774, 7.923972], [6.338057, 6.338955, 9.509185], [7.920395, 7.921293, 11.093721], [6.338057, 9.50379, 0.004553], [7.9063, 11.086513, 1.594595], [6.338057, 9.503594, 3.177514], [7.920395, 11.090523, 4.759815], [6.338057, 9.505988, 6.342153], [7.920395, 11.090523, 7.924491], [6.338057, 9.503594, 9.506791], [7.9063, 11.086513, 11.089711], [9.427512, 0.001355, 0.004553], [11.044615, 1.632398, 1.635595], [9.496308, 0.001355, 3.183902], [11.085615, 1.591398, 4.77391], [9.502891, 0.001355, 6.342153], [11.085615, 1.591398, 7.910395], [9.496308, 0.001355, 9.500403], [11.044615, 1.632398, 11.04871], [9.496308, 3.180705, 0.004553], [11.085615, 4.770713, 1.594595], [9.504669, 3.172344, 3.175541], [11.089625, 4.756618, 4.759815], [9.502696, 3.174317, 6.342153], [11.089625, 4.756618, 7.924491], [9.504669, 3.172344, 9.508765], [11.085615, 4.770713, 11.089711], [9.502891, 6.338955, 0.004553], [11.085615, 7.907198, 1.594595], [9.502696, 6.338955, 3.177514], [11.089625, 7.921293, 4.759815], [9.50509, 6.338955, 6.342153], [11.089625, 7.921293, 7.924491], [9.502696, 6.338955, 9.506791], [11.085615, 7.907198, 11.089711], [9.496308, 9.497206, 0.004553], [11.044615, 11.045513, 1.635595], [9.504669, 9.505567, 3.175541], [11.085615, 11.086513, 4.77391], [9.502696, 9.503594, 6.342153], [11.085615, 11.086513, 7.910395], [9.504669, 9.505567, 9.508765], [11.044615, 11.045513, 11.04871]]}, "relaxed_by_dft_angstrom": {"symbols": ["Ba", "W", "W", "W", "W", "W", "W", "W", "W", "W", "W", "W", "W", "W", "W", "W", "W", "W", "W", "W", "W", "W", "W", "W", "W", "W", "W", "W", "W", "W", "W", "W", "W", "W", "W", "W", "W", "W", "W", "W", "W", "W", "W", "W", "W", "W", "W", "W", "W", "W", "W", "W", "W", "W", "W", "W", "W", "W", "W", "W", "W", "W", "W", "W", "W", "W", "W", "W", "W", "W", "W", "W", "W", "W", "W", "W", "W", "W", "W", "W", "W", "W", "W", "W", "W", "W", "W", "W", "W", "W", "W", "W", "W", "W", "W", "W", "W", "W", "W", "W", "W", "W", "W", "W", "W", "W", "W", "W", "W", "W", "W", "W", "W", "W", "W", "W", "W", "W", "W", "W", "W", "W", "W", "W", "W", "W", "W", "W"], "cell": [[12.6752, 0.0, 0.0], [0.0, 12.6752, 0.0], [0.0, 0.0, 12.6752]], "positions": [[0.000457, 0.001355, 0.004553], [1.612869, 1.613767, 1.616964], [0.000457, 0.001355, 3.251189], [1.590528, 1.591427, 4.770659], [0.000457, 0.001355, 6.342153], [1.590528, 1.591427, 7.913647], [0.000457, 0.001355, 9.433117], [1.612869, 1.613767, 11.067341], [0.000457, 3.247992, 0.004553], [1.590528, 4.767461, 1.594624], [0.000457, 3.177835, 3.181032], [1.584329, 4.756733, 4.75993], [0.000457, 3.175407, 6.342153], [1.584329, 4.756733, 7.924376], [0.000457, 3.177835, 9.503273], [1.590528, 4.767461, 11.089682], [0.000457, 6.338955, 0.004553], [1.590528, 7.910449, 1.594624], [0.000457, 6.338955, 3.178605], [1.584329, 7.921178, 4.75993], [0.000457, 6.338955, 6.342153], [1.584329, 7.921178, 7.924376], [0.000457, 6.338955, 9.505701], [1.590528, 7.910449, 11.089682], [0.000457, 9.429919, 0.004553], [1.612869, 11.064144, 1.616964], [0.000457, 9.500076, 3.181032], [1.590528, 11.086484, 4.770659], [0.000457, 9.502503, 6.342153], [1.590528, 11.086484, 7.913647], [0.000457, 9.500076, 9.503273], [1.612869, 11.064144, 11.067341], [3.247093, 0.001355, 0.004553], [4.766563, 1.591427, 1.594624], [3.176936, 0.001355, 3.181032], [4.755834, 1.585227, 4.75993], [3.174509, 0.001355, 6.342153], [4.755834, 1.585227, 7.924376], [3.176936, 0.001355, 9.503273], [4.766563, 1.591427, 11.089682], [3.176936, 3.177835, 0.004553], [4.755834, 4.756733, 1.588425], [3.169702, 3.170601, 3.173798], [4.756215, 4.757113, 4.760311], [3.173776, 3.174675, 6.342153], [4.756215, 4.757113, 7.923995], [3.169702, 3.170601, 9.510508], [4.755834, 4.756733, 11.095881], [3.174509, 6.338955, 0.004553], [4.755834, 7.921178, 1.588425], [3.173776, 6.338955, 3.177872], [4.756215, 7.920797, 4.760311], [3.172354, 6.338955, 6.342153], [4.756215, 7.920797, 7.923995], [3.173776, 6.338955, 9.506434], [4.755834, 7.921178, 11.095881], [3.176936, 9.500076, 0.004553], [4.766563, 11.086484, 1.594624], [3.169702, 9.50731, 3.173798], [4.755834, 11.092684, 4.75993], [3.173776, 9.503236, 6.342153], [4.755834, 11.092684, 7.924376], [3.169702, 9.50731, 9.510508], [4.766563, 11.086484, 11.089682], [6.338057, 0.001355, 0.004553], [7.909551, 1.591427, 1.594624], [6.338057, 0.001355, 3.178605], [7.92028, 1.585227, 4.75993], [6.338057, 0.001355, 6.342153], [7.92028, 1.585227, 7.924376], [6.338057, 0.001355, 9.505701], [7.909551, 1.591427, 11.089682], [6.338057, 3.175407, 0.004553], [7.92028, 4.756733, 1.588425], [6.338057, 3.174675, 3.177872], [7.919899, 4.757113, 4.760311], [6.338057, 3.173253, 6.342153], [7.919899, 4.757113, 7.923995], [6.338057, 3.174675, 9.506434], [7.92028, 4.756733, 11.095881], [6.338057, 6.338955, 0.004553], [7.92028, 7.921178, 1.588425], [6.338057, 6.338955, 3.17645], [7.919899, 7.920797, 4.760311], [6.338057, 6.338955, 6.342153], [7.919899, 7.920797, 7.923995], [6.338057, 6.338955, 9.507856], [7.92028, 7.921178, 11.095881], [6.338057, 9.502503, 0.004553], [7.909551, 11.086484, 1.594624], [6.338057, 9.503236, 3.177872], [7.92028, 11.092684, 4.75993], [6.338057, 9.504658, 6.342153], [7.92028, 11.092684, 7.924376], [6.338057, 9.503236, 9.506434], [7.909551, 11.086484, 11.089682], [9.429021, 0.001355, 0.004553], [11.063246, 1.613767, 1.616964], [9.499178, 0.001355, 3.181032], [11.085586, 1.591427, 4.770659], [9.501605, 0.001355, 6.342153], [11.085586, 1.591427, 7.913647], [9.499178, 0.001355, 9.503273], [11.063246, 1.613767, 11.067341], [9.499178, 3.177835, 0.004553], [11.085586, 4.767461, 1.594624], [9.506412, 3.170601, 3.173798], [11.091785, 4.756733, 4.75993], [9.502338, 3.174675, 6.342153], [11.091785, 4.756733, 7.924376], [9.506412, 3.170601, 9.510508], [11.085586, 4.767461, 11.089682], [9.501605, 6.338955, 0.004553], [11.085586, 7.910449, 1.594624], [9.502338, 6.338955, 3.177872], [11.091785, 7.921178, 4.75993], [9.50376, 6.338955, 6.342153], [11.091785, 7.921178, 7.924376], [9.502338, 6.338955, 9.506434], [11.085586, 7.910449, 11.089682], [9.499178, 9.500076, 0.004553], [11.063246, 11.064144, 1.616964], [9.506412, 9.50731, 3.173798], [11.085586, 11.086484, 4.770659], [9.502338, 9.503236, 6.342153], [11.085586, 11.086484, 7.913647], [9.506412, 9.50731, 9.510508], [11.063246, 11.064144, 11.067341]]}}, {"cell": "clean Σ3(111) tilt boundary", "k_mesh": [5, 5, 2], "energy_eV": -998118.0298213629, "stress_GPa": [[3.2011, 0.0045, -0.0], [0.0045, 3.2063, 0.0], [-0.0, 0.0, 0.6049]], "total_site_moment_bohr_magnetons": 0.0, "start_made_by": "relaxation in the learned potential PET-OMat", "start_angstrom": {"symbols": ["W", "W", "W", "W", "W", "W", "W", "W", "W", "W", "W", "W", "W", "W", "W", "W", "W", "W", "W", "W", "W", "W", "W", "W", "W", "W", "W", "W", "W", "W", "W", "W", "W", "W", "W", "W", "W", "W", "W", "W", "W", "W", "W", "W", "W", "W", "W", "W", "W", "W", "W", "W", "W", "W", "W", "W", "W", "W", "W", "W", "W", "W", "W", "W", "W", "W", "W", "W", "W", "W", "W", "W", "W", "W", "W", "W", "W", "W", "W", "W", "W", "W", "W", "W", "W", "W", "W", "W", "W", "W", "W", "W", "W", "W", "W", "W"], "cell": [[8.96272, -0.0, -0.0], [4.48136, 7.761943, -0.0], [-2.24068, 1.293657, 22.683283]], "positions": [[3.373783, 1.951391, 17.48035], [5.614534, 3.245007, 18.725477], [7.855053, 4.538757, 19.48855], [3.374066, 1.951228, 20.377689], [5.614447, 3.245057, 21.345914], [7.854928, 4.538829, 22.229298], [1.132801, 0.657908, 0.478503], [3.373283, 1.95168, 1.361887], [5.613664, 3.245509, 2.330112], [1.132676, 0.65798, 3.219251], [3.373195, 1.95173, 3.982324], [5.613946, 3.245346, 5.227451], [5.614208, 3.245195, 16.236951], [3.373164, 4.539063, 15.473301], [3.37325, 1.951699, 14.583852], [5.613972, 3.245331, 13.614098], [3.37338, 4.538938, 12.741907], [3.373524, 1.95154, 11.819066], [5.614205, 3.245197, 10.888735], [1.132989, 0.657799, 9.965894], [3.373757, 1.951406, 9.093703], [5.614479, 3.245039, 8.123949], [1.133206, 0.657674, 7.2345], [3.373521, 1.951542, 6.47085], [5.614463, 5.832362, 17.48035], [7.855214, 7.125979, 18.725477], [10.095733, 8.419729, 19.48855], [5.614745, 5.832199, 20.377689], [7.855127, 7.126029, 21.345914], [10.095608, 8.419801, 22.229298], [3.373481, 4.538879, 0.478503], [5.613963, 5.832651, 1.361887], [7.854344, 7.126481, 2.330112], [3.373356, 4.538952, 3.219251], [5.613875, 5.832702, 3.982324], [7.854626, 7.126318, 5.227451], [7.854888, 7.126167, 16.236951], [5.613844, 8.420034, 15.473301], [5.61393, 5.83267, 14.583852], [7.854652, 7.126303, 13.614098], [5.61406, 8.419909, 12.741907], [5.614204, 5.832512, 11.819066], [7.854885, 7.126169, 10.888735], [3.373669, 4.538771, 9.965894], [5.614437, 5.832377, 9.093703], [7.855159, 7.12601, 8.123949], [3.373886, 4.538646, 7.2345], [5.614201, 5.832514, 6.47085], [-1.107577, 1.951391, 17.48035], [1.133174, 3.245007, 18.725477], [3.373693, 4.538757, 19.48855], [-1.107294, 1.951228, 20.377689], [1.133087, 3.245057, 21.345914], [3.373568, 4.538829, 22.229298], [5.614161, 0.657908, 0.478503], [7.854642, 1.95168, 1.361887], [10.095024, 3.245509, 2.330112], [5.614036, 0.65798, 3.219251], [7.854555, 1.95173, 3.982324], [10.095306, 3.245346, 5.227451], [1.132848, 3.245195, 16.236951], [7.854524, 4.539063, 15.473301], [7.85461, 1.951699, 14.583852], [1.132612, 3.245331, 13.614098], [7.85474, 4.538938, 12.741907], [7.854884, 1.95154, 11.819066], [1.132845, 3.245197, 10.888735], [5.614349, 0.657799, 9.965894], [7.855117, 1.951406, 9.093703], [1.133119, 3.245039, 8.123949], [5.614566, 0.657674, 7.2345], [7.854881, 1.951542, 6.47085], [1.133103, 5.832362, 17.48035], [3.373854, 7.125979, 18.725477], [5.614373, 8.419729, 19.48855], [1.133386, 5.832199, 20.377689], [3.373767, 7.126029, 21.345914], [5.614248, 8.419801, 22.229298], [7.854841, 4.538879, 0.478503], [10.095322, 5.832651, 1.361887], [12.335704, 7.126481, 2.330112], [7.854716, 4.538952, 3.219251], [10.095235, 5.832702, 3.982324], [12.335986, 7.126318, 5.227451], [3.373528, 7.126167, 16.236951], [10.095204, 8.420034, 15.473301], [10.09529, 5.83267, 14.583852], [3.373292, 7.126303, 13.614098], [10.09542, 8.419909, 12.741907], [10.095564, 5.832512, 11.819066], [3.373525, 7.126169, 10.888735], [7.855029, 4.538771, 9.965894], [10.095797, 5.832377, 9.093703], [3.373799, 7.12601, 8.123949], [7.855245, 4.538646, 7.2345], [10.095561, 5.832514, 6.47085]]}, "relaxed_by_dft_angstrom": {"symbols": ["W", "W", "W", "W", "W", "W", "W", "W", "W", "W", "W", "W", "W", "W", "W", "W", "W", "W", "W", "W", "W", "W", "W", "W", "W", "W", "W", "W", "W", "W", "W", "W", "W", "W", "W", "W", "W", "W", "W", "W", "W", "W", "W", "W", "W", "W", "W", "W", "W", "W", "W", "W", "W", "W", "W", "W", "W", "W", "W", "W", "W", "W", "W", "W", "W", "W", "W", "W", "W", "W", "W", "W", "W", "W", "W", "W", "W", "W", "W", "W", "W", "W", "W", "W", "W", "W", "W", "W", "W", "W", "W", "W", "W", "W", "W", "W"], "cell": [[8.96272, 0.0, 0.0], [4.48136, 7.761943, 0.0], [-2.24068, 1.293657, 22.683283]], "positions": [[3.37345, 1.951583, 17.48807], [5.614173, 3.245215, 18.728719], [7.8549, 4.538845, 19.471028], [3.373553, 1.951524, 20.388191], [5.614162, 3.245222, 21.335154], [7.854886, 4.538853, 22.244527], [1.132843, 0.657884, 0.463274], [3.373567, 1.951516, 1.372647], [5.614177, 3.245213, 2.31961], [1.132829, 0.657892, 3.236773], [3.373556, 1.951522, 3.979082], [5.61428, 3.245154, 5.219731], [5.614155, 3.245226, 16.237531], [3.373458, 4.538893, 15.479676], [3.373469, 1.951572, 14.577424], [5.614112, 3.245251, 13.626086], [3.373487, 4.538876, 12.730171], [3.373558, 1.951521, 11.828872], [5.614171, 3.245217, 10.878929], [1.132883, 0.657861, 9.97763], [3.373617, 1.951486, 9.081715], [5.614261, 3.245165, 8.130377], [1.132911, 0.657844, 7.228125], [3.373575, 1.951511, 6.47027], [5.61413, 5.832555, 17.48807], [7.854853, 7.126187, 18.728719], [10.09558, 8.419817, 19.471028], [5.614233, 5.832495, 20.388191], [7.854842, 7.126193, 21.335154], [10.095566, 8.419825, 22.244527], [3.373523, 4.538855, 0.463274], [5.614247, 5.832487, 1.372647], [7.854857, 7.126185, 2.31961], [3.373509, 4.538863, 3.236773], [5.614236, 5.832494, 3.979082], [7.85496, 7.126125, 5.219731], [7.854835, 7.126198, 16.237531], [5.614138, 8.419864, 15.479676], [5.614149, 5.832544, 14.577424], [7.854792, 7.126222, 13.626086], [5.614167, 8.419848, 12.730171], [5.614238, 5.832492, 11.828872], [7.854851, 7.126188, 10.878929], [3.373563, 4.538832, 9.97763], [5.614297, 5.832458, 9.081715], [7.854941, 7.126136, 8.130377], [3.373591, 4.538816, 7.228125], [5.614255, 5.832483, 6.47027], [-1.10791, 1.951583, 17.48807], [1.132813, 3.245215, 18.728719], [3.37354, 4.538845, 19.471028], [-1.107807, 1.951524, 20.388191], [1.132802, 3.245222, 21.335154], [3.373526, 4.538853, 22.244527], [5.614203, 0.657884, 0.463274], [7.854927, 1.951516, 1.372647], [10.095537, 3.245213, 2.31961], [5.614189, 0.657892, 3.236773], [7.854916, 1.951522, 3.979082], [10.09564, 3.245154, 5.219731], [1.132795, 3.245226, 16.237531], [7.854818, 4.538893, 15.479676], [7.854829, 1.951572, 14.577424], [1.132752, 3.245251, 13.626086], [7.854847, 4.538876, 12.730171], [7.854918, 1.951521, 11.828872], [1.132811, 3.245217, 10.878929], [5.614243, 0.657861, 9.97763], [7.854977, 1.951486, 9.081715], [1.132901, 3.245165, 8.130377], [5.614271, 0.657844, 7.228125], [7.854935, 1.951511, 6.47027], [1.13277, 5.832555, 17.48807], [3.373493, 7.126187, 18.728719], [5.61422, 8.419817, 19.471028], [1.132873, 5.832495, 20.388191], [3.373482, 7.126193, 21.335154], [5.614206, 8.419825, 22.244527], [7.854883, 4.538855, 0.463274], [10.095607, 5.832487, 1.372647], [12.336217, 7.126185, 2.31961], [7.854869, 4.538863, 3.236773], [10.095596, 5.832494, 3.979082], [12.33632, 7.126125, 5.219731], [3.373475, 7.126198, 16.237531], [10.095498, 8.419864, 15.479676], [10.095509, 5.832544, 14.577424], [3.373432, 7.126222, 13.626086], [10.095527, 8.419848, 12.730171], [10.095598, 5.832492, 11.828872], [3.373491, 7.126188, 10.878929], [7.854923, 4.538832, 9.97763], [10.095657, 5.832458, 9.081715], [3.373581, 7.126136, 8.130377], [7.854951, 4.538816, 7.228125], [10.095615, 5.832483, 6.47027]]}}, {"cell": "Σ3(111) tilt boundary with one Ba", "site": "in place of one W, 0.7 Å from site 2, 17 neighbours at 2.72–3.65 Å and the next at 4.54", "energy_from_the_grain_eV": -3.028, "k_mesh": [5, 5, 2], "energy_eV": -993680.7403050655, "stress_GPa": [[1.3899, 0.0014, 0.0], [0.0014, 1.3914, -0.0], [0.0, -0.0, -1.3686]], "total_site_moment_bohr_magnetons": 0.0, "start_made_by": "relaxation in the learned potential PET-OMat", "start_angstrom": {"symbols": ["W", "W", "W", "W", "W", "W", "W", "W", "W", "Ba", "W", "W", "W", "W", "W", "W", "W", "W", "W", "W", "W", "W", "W", "W", "W", "W", "W", "W", "W", "W", "W", "W", "W", "W", "W", "W", "W", "W", "W", "W", "W", "W", "W", "W", "W", "W", "W", "W", "W", "W", "W", "W", "W", "W", "W", "W", "W", "W", "W", "W", "W", "W", "W", "W", "W", "W", "W", "W", "W", "W", "W", "W", "W", "W", "W", "W", "W", "W", "W", "W", "W", "W", "W", "W", "W", "W", "W", "W", "W", "W", "W", "W", "W", "W", "W", "W"], "cell": [[8.96272, 0.0, 0.0], [4.48136, 7.761943, 0.0], [-2.24068, 1.293657, 22.683283]], "positions": [[3.374877, 1.954644, 17.480097], [5.620394, 3.246066, 18.71566], [7.855958, 4.541598, 19.456449], [3.37495, 1.958645, 20.36552], [5.614, 3.249757, 21.310541], [7.85606, 4.54671, 22.222881], [1.133954, 0.661684, 0.429401], [3.366081, 1.950798, 1.341762], [5.615274, 3.249021, 2.24029], [1.134069, 0.661618, 3.89889], [3.514224, 2.035593, 3.972906], [5.616205, 3.248484, 5.16946], [5.613736, 3.249909, 16.231925], [3.374049, 4.542993, 15.481638], [3.374335, 1.955368, 14.582225], [5.614867, 3.249257, 13.629259], [3.374984, 4.542453, 12.738985], [3.374804, 1.955488, 11.84097], [5.615276, 3.249021, 10.887054], [1.133789, 0.661779, 10.004503], [3.37456, 1.955536, 9.099809], [5.615152, 3.249093, 8.118005], [1.1335, 0.661945, 7.287706], [3.354281, 1.944562, 6.488544], [5.616039, 5.836451, 17.480097], [7.856157, 7.129876, 18.718739], [10.097571, 8.424186, 19.456449], [5.612611, 5.834386, 20.36552], [7.855866, 7.130043, 21.315746], [10.093195, 8.421542, 22.222881], [3.377646, 4.540916, 0.416973], [5.614972, 5.845992, 1.341762], [7.906501, 7.10081, 2.279813], [3.363964, 4.548815, 3.200013], [5.615609, 5.675298, 3.972906], [7.98173, 7.057376, 5.28602], [7.855105, 7.130483, 16.234271], [5.614188, 8.424277, 15.482836], [5.615141, 5.836559, 14.582225], [7.855907, 7.13002, 13.632172], [5.61501, 8.423803, 12.741533], [5.615272, 5.836091, 11.84097], [7.857018, 7.129378, 10.895029], [3.379707, 4.539727, 9.994996], [5.615107, 5.836279, 9.099809], [7.859589, 7.127894, 8.168352], [3.381046, 4.538954, 7.252561], [5.614472, 5.859329, 6.488544], [-1.106594, 1.955264, 17.485144], [1.129236, 3.246019, 18.716115], [3.374617, 4.542665, 19.44425], [-1.106636, 1.95529, 20.390388], [1.134751, 3.249714, 21.310663], [3.374733, 4.542597, 22.220887], [5.615362, 0.665067, 0.41675], [7.864145, 1.950635, 1.34168], [10.096499, 3.307206, 2.281237], [5.614947, 0.649294, 3.199587], [7.716789, 2.035711, 3.971986], [10.098494, 3.393997, 5.286242], [1.133582, 3.250023, 16.232623], [7.854878, 4.542738, 15.482284], [7.855408, 1.955679, 14.582289], [1.133506, 3.24969, 13.631671], [7.855246, 4.542364, 12.739131], [7.855706, 1.955508, 11.841083], [1.133776, 3.250381, 10.89472], [5.615192, 0.667749, 9.994936], [7.855709, 1.955505, 9.099723], [1.133559, 3.253918, 8.168088], [5.614592, 0.670941, 7.252442], [7.8763, 1.943618, 6.488033], [1.133545, 5.836549, 17.48028], [3.374856, 7.135546, 18.716115], [5.614408, 8.424149, 19.456566], [1.137071, 5.834512, 20.365667], [3.374413, 7.128922, 21.310663], [5.618887, 8.421564, 22.222793], [7.853088, 4.540922, 0.41675], [10.096705, 5.836295, 1.357114], [12.286856, 7.101018, 2.281237], [7.866541, 4.549169, 3.199587], [10.096618, 5.836346, 3.989206], [12.212691, 7.055894, 5.286242], [3.373561, 7.12978, 16.232623], [10.096044, 8.424551, 15.482284], [10.095931, 5.836742, 14.583235], [3.373812, 7.130012, 13.631671], [10.096552, 8.424421, 12.739131], [10.096586, 5.836362, 11.84309], [3.373347, 7.129433, 10.89472], [7.85068, 4.539728, 9.994936], [10.096382, 5.836481, 9.105889], [3.370177, 7.127853, 8.168088], [7.847615, 4.538651, 7.252442], [10.095324, 5.837092, 6.496273]]}, "relaxed_by_dft_angstrom": {"symbols": ["W", "W", "W", "W", "W", "W", "W", "W", "W", "Ba", "W", "W", "W", "W", "W", "W", "W", "W", "W", "W", "W", "W", "W", "W", "W", "W", "W", "W", "W", "W", "W", "W", "W", "W", "W", "W", "W", "W", "W", "W", "W", "W", "W", "W", "W", "W", "W", "W", "W", "W", "W", "W", "W", "W", "W", "W", "W", "W", "W", "W", "W", "W", "W", "W", "W", "W", "W", "W", "W", "W", "W", "W", "W", "W", "W", "W", "W", "W", "W", "W", "W", "W", "W", "W", "W", "W", "W", "W", "W", "W", "W", "W", "W", "W", "W", "W"], "cell": [[8.96272, 0.0, 0.0], [4.48136, 7.761943, 0.0], [-2.24068, 1.293657, 22.683283]], "positions": [[3.374472, 1.953925, 17.479104], [5.625114, 3.24334, 18.71092], [7.856321, 4.544881, 19.460551], [3.37486, 1.960225, 20.355147], [5.613509, 3.25004, 21.310032], [7.856072, 4.546423, 22.211583], [1.133982, 0.661668, 0.429969], [3.359273, 1.946405, 1.334101], [5.615545, 3.248865, 2.237341], [1.133972, 0.661673, 3.896154], [3.487925, 2.020629, 3.96323], [5.614662, 3.249375, 5.149097], [5.610312, 3.251886, 16.232478], [3.375476, 4.542169, 15.483138], [3.374502, 1.954357, 14.585971], [5.614936, 3.249217, 13.629354], [3.374938, 4.54248, 12.743803], [3.374259, 1.955078, 11.842662], [5.614897, 3.249239, 10.895259], [1.133532, 0.661928, 10.006603], [3.373843, 1.955123, 9.109663], [5.614828, 3.249279, 8.120122], [1.133339, 0.662039, 7.301675], [3.354491, 1.943938, 6.490601], [5.616459, 5.83716, 17.479104], [7.855735, 7.130119, 18.715822], [10.09491, 8.422231, 19.460551], [5.611197, 5.833675, 20.355147], [7.856005, 7.129963, 21.316388], [10.09345, 8.421676, 22.211583], [3.381614, 4.538625, 0.419363], [5.615372, 5.854084, 1.334101], [7.90887, 7.099442, 2.275297], [3.361214, 4.550404, 3.185961], [5.615418, 5.705556, 3.96323], [7.968657, 7.064924, 5.287333], [7.856349, 7.129764, 16.235111], [5.613764, 8.424522, 15.488776], [5.6161, 5.836919, 14.585971], [7.857081, 7.129342, 13.635651], [5.614212, 8.424263, 12.745092], [5.615354, 5.836769, 11.842662], [7.858362, 7.128603, 10.901439], [3.383112, 4.537761, 9.996838], [5.615107, 5.837107, 9.109663], [7.861665, 7.126696, 8.174952], [3.379525, 4.539832, 7.264645], [5.615118, 5.859458, 6.490601], [-1.106969, 1.955482, 17.500105], [1.12425, 3.24277, 18.711312], [3.3744, 4.542791, 19.439966], [-1.1066, 1.955268, 20.380312], [1.135938, 3.249902, 21.310411], [3.374713, 4.54261, 22.213234], [5.615502, 0.669571, 0.419343], [7.871452, 1.946416, 1.334032], [10.096618, 3.309937, 2.275208], [5.61521, 0.646343, 3.186035], [7.742843, 2.020669, 3.963403], [10.09577, 3.379699, 5.28687], [1.138645, 3.252768, 16.233063], [7.854787, 4.540796, 15.488983], [7.855662, 1.955533, 14.5917], [1.133753, 3.250891, 13.632951], [7.854991, 4.541574, 12.745354], [7.855607, 1.955565, 11.843433], [1.13368, 3.252492, 10.901228], [5.615032, 0.672076, 9.997284], [7.856161, 1.955245, 9.110206], [1.133694, 3.256293, 8.174695], [5.615165, 0.667939, 7.265261], [7.875244, 1.944227, 6.490194], [1.132433, 5.837191, 17.476538], [3.375176, 7.141488, 18.711312], [5.617246, 8.422512, 19.461045], [1.138323, 5.83379, 20.354642], [3.374843, 7.1278, 21.310411], [5.618761, 8.421637, 22.212038], [7.849258, 4.538549, 0.419343], [10.096744, 5.836272, 1.345877], [12.284552, 7.099549, 2.275208], [7.869227, 4.550416, 3.186035], [10.096673, 5.836313, 3.98813], [12.223712, 7.065402, 5.28687], [3.373715, 7.124022, 16.233063], [10.097681, 8.425602, 15.488983], [10.095339, 5.837083, 14.584115], [3.372894, 7.129197, 13.632951], [10.097109, 8.425036, 12.745354], [10.096013, 5.836694, 11.839273], [3.371471, 7.12846, 10.901228], [7.846853, 4.537704, 9.997284], [10.096141, 5.83662, 9.11006], [3.368187, 7.126548, 8.174695], [7.850502, 4.539657, 7.265261], [10.09618, 5.836598, 6.495117]]}}, {"cell": "Σ3(111) tilt boundary with one Ba", "site": "in place of one W, 0.0 Å from site 3, 14 neighbours at 2.98–3.35 Å and the next at 4.48", "energy_from_the_grain_eV": -2.921, "k_mesh": [5, 5, 2], "energy_eV": -993680.5587739112, "stress_GPa": [[1.2641, 0.0004, -0.0007], [0.0004, 1.2645, 0.0004], [-0.0007, 0.0004, -2.6273]], "total_site_moment_bohr_magnetons": 0.0, "start_made_by": "relaxation in the learned potential PET-OMat", "start_angstrom": {"symbols": ["W", "W", "W", "W", "W", "W", "W", "W", "W", "W", "W", "W", "W", "W", "W", "W", "W", "W", "W", "W", "W", "W", "W", "W", "W", "W", "W", "W", "W", "W", "W", "W", "W", "W", "W", "W", "W", "W", "W", "W", "W", "W", "W", "W", "W", "W", "W", "W", "W", "W", "W", "W", "W", "W", "W", "W", "W", "W", "W", "Ba", "W", "W", "W", "W", "W", "W", "W", "W", "W", "W", "W", "W", "W", "W", "W", "W", "W", "W", "W", "W", "W", "W", "W", "W", "W", "W", "W", "W", "W", "W", "W", "W", "W", "W", "W", "W"], "cell": [[8.96272, 0.0, 0.0], [4.48136, 7.761943, 0.0], [-2.24068, 1.293657, 22.683283]], "positions": [[3.374865, 1.955207, 17.487029], [5.616444, 3.247527, 18.720246], [7.857555, 4.541754, 19.442271], [3.376595, 1.954209, 20.362448], [5.616243, 3.247802, 21.308585], [7.857532, 4.541766, 22.214909], [1.135625, 0.653692, 0.4133], [3.389431, 1.946799, 1.33125], [5.616865, 3.267869, 2.258993], [1.135346, 0.635146, 3.156825], [3.464171, 1.903647, 3.933773], [5.617296, 3.29249, 5.223264], [5.612991, 3.250524, 16.243291], [3.372684, 4.544102, 15.499739], [3.373171, 1.956185, 14.602471], [5.613388, 3.250126, 13.65128], [3.370806, 4.542401, 12.763353], [3.374139, 1.955627, 11.867086], [5.61362, 3.253103, 10.923129], [1.132361, 0.655363, 10.035018], [3.386304, 1.948603, 9.132899], [5.613537, 3.269441, 8.199855], [1.131705, 0.636845, 7.316222], [3.459666, 1.906248, 6.525346], [5.61522, 5.836367, 17.487631], [7.857833, 7.129727, 18.720246], [10.098386, 8.422638, 19.448052], [5.619621, 5.833825, 20.36283], [7.857495, 7.129763, 21.308585], [10.101007, 8.421125, 22.207257], [3.38239, 4.545204, 0.4133], [5.616847, 5.835428, 1.338737], [7.840426, 7.119192, 2.258993], [3.398313, 4.554718, 3.156825], [5.617217, 5.835215, 3.975258], [7.81932, 7.106507, 5.223264], [7.853511, 7.131218, 16.243291], [5.613086, 8.424592, 15.499739], [5.613352, 5.837446, 14.601672], [7.854055, 7.131074, 13.65128], [5.61362, 8.427069, 12.763353], [5.613707, 5.83724, 11.868664], [7.851592, 7.129385, 10.923129], [3.379311, 4.547196, 10.035018], [5.61388, 5.837141, 9.124948], [7.837402, 7.121288, 8.199855], [3.395019, 4.557022, 7.316222], [5.613623, 5.837289, 6.483844], [-1.106479, 1.954844, 17.487392], [1.136401, 3.247585, 18.720032], [3.376175, 4.541876, 19.448067], [-1.104923, 1.957059, 20.362832], [1.13601, 3.247811, 21.308338], [3.376373, 4.544566, 22.207245], [5.61694, 0.660745, 0.423828], [7.843822, 1.946643, 1.331262], [10.098408, 3.247997, 2.187747], [5.616779, 0.660838, 3.224576], [7.770928, 1.903298, 3.933955], [10.097209, 3.248689, 5.224407], [1.131656, 3.250325, 16.24256], [7.853433, 4.544133, 15.499974], [7.853668, 1.956307, 14.602506], [1.131985, 3.250136, 13.653761], [7.856321, 4.542466, 12.763474], [7.853299, 1.955599, 11.867204], [1.132137, 3.250048, 10.915209], [5.613629, 0.662657, 10.024228], [7.840698, 1.94842, 9.133015], [1.13196, 3.250151, 8.270715], [5.612762, 0.663156, 7.246979], [7.767929, 1.905983, 6.525396], [1.134507, 5.836347, 17.487392], [3.376412, 7.128943, 18.720391], [5.616758, 8.422681, 19.448067], [1.133368, 5.833892, 20.362832], [3.376204, 7.129063, 21.307393], [5.614528, 8.421165, 22.207245], [7.851337, 4.545344, 0.413392], [10.098121, 5.851204, 1.331262], [12.356339, 7.119009, 2.258893], [7.835411, 4.554538, 3.156623], [10.099211, 5.936004, 3.933955], [12.376101, 7.107599, 5.223807], [3.372614, 7.131136, 16.243385], [10.094469, 8.424899, 15.499667], [10.094674, 5.837844, 14.602506], [3.372752, 7.131056, 13.651424], [10.094996, 8.424596, 12.763933], [10.095104, 5.838517, 11.867204], [3.375849, 7.129268, 10.923163], [7.84787, 4.547346, 10.035285], [10.095019, 5.853019, 9.133015], [3.389815, 7.121205, 8.20026], [7.831731, 4.556664, 7.317452], [10.095387, 5.937258, 6.525396]]}, "relaxed_by_dft_angstrom": {"symbols": ["W", "W", "W", "W", "W", "W", "W", "W", "W", "W", "W", "W", "W", "W", "W", "W", "W", "W", "W", "W", "W", "W", "W", "W", "W", "W", "W", "W", "W", "W", "W", "W", "W", "W", "W", "W", "W", "W", "W", "W", "W", "W", "W", "W", "W", "W", "W", "W", "W", "W", "W", "W", "W", "W", "W", "W", "W", "W", "W", "Ba", "W", "W", "W", "W", "W", "W", "W", "W", "W", "W", "W", "W", "W", "W", "W", "W", "W", "W", "W", "W", "W", "W", "W", "W", "W", "W", "W", "W", "W", "W", "W", "W", "W", "W", "W", "W"], "cell": [[8.96272, 0.0, 0.0], [4.48136, 7.761943, 0.0], [-2.24068, 1.293657, 22.683283]], "positions": [[3.374747, 1.955276, 17.494948], [5.613597, 3.245723, 18.715367], [7.857433, 4.541825, 19.426065], [3.376158, 1.954461, 20.356902], [5.615691, 3.247225, 21.305418], [7.857621, 4.541716, 22.215635], [1.13559, 0.654522, 0.41344], [3.388917, 1.947095, 1.320172], [5.616787, 3.265156, 2.251729], [1.135513, 0.635804, 3.137223], [3.455494, 1.908656, 3.92872], [5.61547, 3.306373, 5.222439], [5.616274, 3.252964, 16.244888], [3.372954, 4.542982, 15.511915], [3.374145, 1.955623, 14.612691], [5.613616, 3.250356, 13.654237], [3.369806, 4.541328, 12.771786], [3.374933, 1.955169, 11.870406], [5.613668, 3.252303, 10.933294], [1.132389, 0.656552, 10.035589], [3.386294, 1.948609, 9.143386], [5.613725, 3.265892, 8.206405], [1.132405, 0.636559, 7.329863], [3.450399, 1.911598, 6.530653], [5.613196, 5.837535, 17.486609], [7.857972, 7.133094, 18.715367], [10.098466, 8.422592, 19.440624], [5.621663, 5.832647, 20.352667], [7.857718, 7.13053, 21.305418], [10.100654, 8.421329, 22.195148], [3.381655, 4.54482, 0.41344], [5.616811, 5.835448, 1.328754], [7.842738, 7.120615, 2.251729], [3.397826, 4.554245, 3.137223], [5.616651, 5.83554, 3.96898], [7.806384, 7.101147, 5.222439], [7.85304, 7.127155, 16.244888], [5.614191, 8.424918, 15.511915], [5.613235, 5.837513, 14.602143], [7.85397, 7.130761, 13.654237], [5.61405, 8.428471, 12.771786], [5.613216, 5.837524, 11.86804], [7.852309, 7.129743, 10.933294], [3.378296, 4.546576, 10.035589], [5.613609, 5.837297, 9.134193], [7.840568, 7.122899, 8.206405], [3.395619, 4.556559, 7.329863], [5.614022, 5.837058, 6.487012], [-1.106933, 1.953237, 17.489042], [1.138763, 3.246221, 18.71305], [3.376216, 4.542203, 19.439681], [-1.104933, 1.959715, 20.352284], [1.136695, 3.247416, 21.304534], [3.376332, 4.544321, 22.194918], [5.616998, 0.660712, 0.423227], [7.844897, 1.947149, 1.320313], [10.098416, 3.247993, 2.215227], [5.616583, 0.660951, 3.209557], [7.778008, 1.908863, 3.928082], [10.096129, 3.249313, 5.228677], [1.129845, 3.25137, 16.242145], [7.854555, 4.543486, 15.509109], [7.853028, 1.955213, 14.608515], [1.132317, 3.249943, 13.656265], [7.85745, 4.541815, 12.770477], [7.852316, 1.95473, 11.869734], [1.132161, 3.250033, 10.916595], [5.61368, 0.662627, 10.026877], [7.841225, 1.948513, 9.142967], [1.132364, 3.249916, 8.242794], [5.613895, 0.662503, 7.257874], [7.777307, 1.911206, 6.530023], [1.135673, 5.837543, 17.489042], [3.375744, 7.129329, 18.720827], [5.616496, 8.422483, 19.439681], [1.131062, 5.832572, 20.352284], [3.376029, 7.129164, 21.30711], [5.61472, 8.421324, 22.194918], [7.852129, 4.544887, 0.413472], [10.09822, 5.850018, 1.320313], [12.35382, 7.120463, 2.25207], [7.835565, 4.55445, 3.137136], [10.097932, 5.927089, 3.928082], [12.387015, 7.101298, 5.222939], [3.374289, 7.130169, 16.248783], [10.094707, 8.424762, 15.509279], [10.095302, 5.838945, 14.608515], [3.37335, 7.130711, 13.656937], [10.094492, 8.424886, 12.770711], [10.095364, 5.839803, 11.869734], [3.37494, 7.129793, 10.93377], [7.849105, 4.546632, 10.035452], [10.095203, 5.852517, 9.142967], [3.386845, 7.122919, 8.206704], [7.831916, 4.556557, 7.32957], [10.095552, 5.926525, 6.530023]]}}, {"cell": "clean Σ5(310) tilt boundary", "k_mesh": [4, 3, 2], "energy_eV": -1122879.6833611936, "stress_GPa": [[5.3505, -0.0, -0.0], [-0.0, 3.3657, -0.0], [-0.0, -0.0, 0.2856]], "total_site_moment_bohr_magnetons": 0.0, "start_made_by": "relaxation in the learned potential PET-OMat", "start_angstrom": {"symbols": ["W", "W", "W", "W", "W", "W", "W", "W", "W", "W", "W", "W", "W", "W", "W", "W", "W", "W", "W", "W", "W", "W", "W", "W", "W", "W", "W", "W", "W", "W", "W", "W", "W", "W", "W", "W", "W", "W", "W", "W", "W", "W", "W", "W", "W", "W", "W", "W", "W", "W", "W", "W", "W", "W", "W", "W", "W", "W", "W", "W", "W", "W", "W", "W", "W", "W", "W", "W", "W", "W", "W", "W", "W", "W", "W", "W", "W", "W", "W", "W", "W", "W", "W", "W", "W", "W", "W", "W", "W", "W", "W", "W", "W", "W", "W", "W", "W", "W", "W", "W", "W", "W", "W", "W", "W", "W", "W", "W"], "cell": [[9.5064, 0.0, 0.0], [0.0, 10.020625, -0.0], [0.0, 0.0, 18.675206]], "positions": [[2.373036, 4.049415, 14.532093], [3.667235, 2.016267, 15.774028], [3.725442, 5.015273, 16.673245], [2.123932, 3.023642, 17.701114], [0.545757, 0.999343, 0.038928], [3.714557, 4.023416, 1.012449], [2.123932, 1.999118, 2.02547], [2.141042, 5.017799, 3.053339], [3.667235, 3.006492, 3.952556], [1.078836, 2.016267, 13.290159], [2.605029, 0.00496, 12.390942], [2.622139, 3.023642, 11.363073], [1.031514, 0.999343, 10.350052], [8.953514, 9.033728, 9.376531], [2.622139, 1.999118, 8.363511], [1.020629, 0.007487, 7.335642], [1.078836, 3.006492, 6.436425], [2.373036, 0.973344, 5.19449], [3.957436, 9.059728, 14.532093], [5.251635, 7.02658, 15.774028], [5.309842, 0.00496, 16.673245], [3.708332, 8.033954, 17.701114], [2.130157, 6.009656, 0.038928], [5.298957, 9.033728, 1.012449], [3.708332, 7.00943, 2.02547], [3.725442, 0.007487, 3.053339], [5.251635, 8.016805, 3.952556], [2.663236, 7.02658, 13.290159], [4.189429, 5.015273, 12.390942], [4.206539, 8.033954, 11.363073], [2.615914, 6.009656, 10.350052], [1.031514, 4.023416, 9.376531], [4.206539, 7.00943, 8.363511], [2.605029, 5.017799, 7.335642], [2.663236, 8.016805, 6.436425], [3.957436, 5.983657, 5.19449], [5.541836, 4.049415, 14.532093], [6.836035, 2.016267, 15.774028], [6.894242, 5.015273, 16.673245], [5.292732, 3.023642, 17.701114], [3.714557, 0.999343, 0.038928], [6.883357, 4.023416, 1.012449], [5.292732, 1.999118, 2.02547], [5.309842, 5.017799, 3.053339], [6.836035, 3.006492, 3.952556], [4.247636, 2.016267, 13.290159], [5.773829, 0.00496, 12.390942], [5.790939, 3.023642, 11.363073], [4.200314, 0.999343, 10.350052], [2.615914, 9.033728, 9.376531], [5.790939, 1.999118, 8.363511], [4.189429, 0.007487, 7.335642], [4.247636, 3.006492, 6.436425], [5.541836, 0.973344, 5.19449], [7.126236, 9.059728, 14.532093], [8.420435, 7.02658, 15.774028], [8.478642, 0.00496, 16.673245], [6.877132, 8.033954, 17.701114], [5.298957, 6.009656, 0.038928], [8.467757, 9.033728, 1.012449], [6.877132, 7.00943, 2.02547], [6.894242, 0.007487, 3.053339], [8.420435, 8.016805, 3.952556], [5.832036, 7.02658, 13.290159], [7.358229, 5.015273, 12.390942], [7.375339, 8.033954, 11.363073], [5.784714, 6.009656, 10.350052], [4.200314, 4.023416, 9.376531], [7.375339, 7.00943, 8.363511], [5.773829, 5.017799, 7.335642], [5.832036, 8.016805, 6.436425], [7.126236, 5.983657, 5.19449], [8.710636, 4.049415, 14.532093], [0.498435, 2.016267, 15.774028], [0.556642, 5.015273, 16.673245], [8.461532, 3.023642, 17.701114], [6.883357, 0.999343, 0.038928], [0.545757, 4.023416, 1.012449], [8.461532, 1.999118, 2.02547], [8.478642, 5.017799, 3.053339], [0.498435, 3.006492, 3.952556], [7.416436, 2.016267, 13.290159], [8.942629, 0.00496, 12.390942], [8.959739, 3.023642, 11.363073], [7.369114, 0.999343, 10.350052], [5.784714, 9.033728, 9.376531], [8.959739, 1.999118, 8.363511], [7.358229, 0.007487, 7.335642], [7.416436, 3.006492, 6.436425], [8.710636, 0.973344, 5.19449], [0.788636, 9.059728, 14.532093], [2.082835, 7.02658, 15.774028], [2.141042, 0.00496, 16.673245], [0.539532, 8.033954, 17.701114], [8.467757, 6.009656, 0.038928], [2.130157, 9.033728, 1.012449], [0.539532, 7.00943, 2.02547], [0.556642, 0.007487, 3.053339], [2.082835, 8.016805, 3.952556], [9.000836, 7.02658, 13.290159], [1.020629, 5.015273, 12.390942], [1.037739, 8.033954, 11.363073], [8.953514, 6.009656, 10.350052], [7.369114, 4.023416, 9.376531], [1.037739, 7.00943, 8.363511], [8.942629, 5.017799, 7.335642], [9.000836, 8.016805, 6.436425], [0.788636, 5.983657, 5.19449]]}, "relaxed_by_dft_angstrom": {"symbols": ["W", "W", "W", "W", "W", "W", "W", "W", "W", "W", "W", "W", "W", "W", "W", "W", "W", "W", "W", "W", "W", "W", "W", "W", "W", "W", "W", "W", "W", "W", "W", "W", "W", "W", "W", "W", "W", "W", "W", "W", "W", "W", "W", "W", "W", "W", "W", "W", "W", "W", "W", "W", "W", "W", "W", "W", "W", "W", "W", "W", "W", "W", "W", "W", "W", "W", "W", "W", "W", "W", "W", "W", "W", "W", "W", "W", "W", "W", "W", "W", "W", "W", "W", "W", "W", "W", "W", "W", "W", "W", "W", "W", "W", "W", "W", "W", "W", "W", "W", "W", "W", "W", "W", "W", "W", "W", "W", "W"], "cell": [[9.5064, 0.0, 0.0], [0.0, 10.020625, 0.0], [0.0, 0.0, 18.675206]], "positions": [[2.373036, 4.037517, 14.532093], [3.594431, 2.003115, 15.765223], [3.662428, 5.007804, 16.67887], [2.076861, 3.022158, 17.704202], [0.490946, 1.002311, 0.036377], [3.659746, 4.020448, 1.015001], [2.076861, 2.000601, 2.022382], [2.078028, 5.025268, 3.047714], [3.594431, 3.019645, 3.961361], [1.15164, 2.003115, 13.298964], [2.668043, -0.002508, 12.385317], [2.66921, 3.022158, 11.359985], [1.086325, 1.002311, 10.352604], [9.008325, 9.030761, 9.37398], [2.66921, 2.000601, 8.366599], [1.083643, 0.014955, 7.341267], [1.15164, 3.019645, 6.42762], [2.373036, 0.985242, 5.19449], [3.957436, 9.047829, 14.532093], [5.178831, 7.013427, 15.765223], [5.246828, -0.002508, 16.67887], [3.661261, 8.032471, 17.704202], [2.075346, 6.012623, 0.036377], [5.244146, 9.030761, 1.015001], [3.661261, 7.010914, 2.022382], [3.662428, 0.014955, 3.047714], [5.178831, 8.029957, 3.961361], [2.73604, 7.013427, 13.298964], [4.252443, 5.007804, 12.385317], [4.25361, 8.032471, 11.359985], [2.670725, 6.012623, 10.352604], [1.086325, 4.020448, 9.37398], [4.25361, 7.010914, 8.366599], [2.668043, 5.025268, 7.341267], [2.73604, 8.029957, 6.42762], [3.957436, 5.995555, 5.19449], [5.541836, 4.037517, 14.532093], [6.763231, 2.003115, 15.765223], [6.831228, 5.007804, 16.67887], [5.245661, 3.022158, 17.704202], [3.659746, 1.002311, 0.036377], [6.828546, 4.020448, 1.015001], [5.245661, 2.000601, 2.022382], [5.246828, 5.025268, 3.047714], [6.763231, 3.019645, 3.961361], [4.32044, 2.003115, 13.298964], [5.836843, -0.002508, 12.385317], [5.83801, 3.022158, 11.359985], [4.255125, 1.002311, 10.352604], [2.670725, 9.030761, 9.37398], [5.83801, 2.000601, 8.366599], [4.252443, 0.014955, 7.341267], [4.32044, 3.019645, 6.42762], [5.541836, 0.985242, 5.19449], [7.126236, 9.047829, 14.532093], [8.347631, 7.013427, 15.765223], [8.415628, -0.002508, 16.67887], [6.830061, 8.032471, 17.704202], [5.244146, 6.012623, 0.036377], [8.412946, 9.030761, 1.015001], [6.830061, 7.010914, 2.022382], [6.831228, 0.014955, 3.047714], [8.347631, 8.029957, 3.961361], [5.90484, 7.013427, 13.298964], [7.421243, 5.007804, 12.385317], [7.42241, 8.032471, 11.359985], [5.839525, 6.012623, 10.352604], [4.255125, 4.020448, 9.37398], [7.42241, 7.010914, 8.366599], [5.836843, 5.025268, 7.341267], [5.90484, 8.029957, 6.42762], [7.126236, 5.995555, 5.19449], [8.710636, 4.037517, 14.532093], [0.425631, 2.003115, 15.765223], [0.493628, 5.007804, 16.67887], [8.414461, 3.022158, 17.704202], [6.828546, 1.002311, 0.036377], [0.490946, 4.020448, 1.015001], [8.414461, 2.000601, 2.022382], [8.415628, 5.025268, 3.047714], [0.425631, 3.019645, 3.961361], [7.48924, 2.003115, 13.298964], [9.005643, -0.002508, 12.385317], [9.00681, 3.022158, 11.359985], [7.423925, 1.002311, 10.352604], [5.839525, 9.030761, 9.37398], [9.00681, 2.000601, 8.366599], [7.421243, 0.014955, 7.341267], [7.48924, 3.019645, 6.42762], [8.710636, 0.985242, 5.19449], [0.788636, 9.047829, 14.532093], [2.010031, 7.013427, 15.765223], [2.078028, -0.002508, 16.67887], [0.492461, 8.032471, 17.704202], [8.412946, 6.012623, 0.036377], [2.075346, 9.030761, 1.015001], [0.492461, 7.010914, 2.022382], [0.493628, 0.014955, 3.047714], [2.010031, 8.029957, 3.961361], [9.07364, 7.013427, 13.298964], [1.083643, 5.007804, 12.385317], [1.08481, 8.032471, 11.359985], [9.008325, 6.012623, 10.352604], [7.423925, 4.020448, 9.37398], [1.08481, 7.010914, 8.366599], [9.005643, 5.025268, 7.341267], [9.07364, 8.029957, 6.42762], [0.788636, 5.995555, 5.19449]]}}, {"cell": "Σ5(310) tilt boundary with one Ba", "site": "in place of one W, 0.3 Å from site 2, 14 neighbours at 2.74–3.48 Å and the next at 4.08", "energy_from_the_grain_eV": -2.518, "k_mesh": [4, 3, 2], "energy_eV": -1118441.864048801, "stress_GPa": [[3.8006, 0.0, -0.0922], [0.0, 1.9076, 0.0], [-0.0922, 0.0, -1.9767]], "total_site_moment_bohr_magnetons": 0.0, "start_made_by": "relaxation in the learned potential PET-OMat", "start_angstrom": {"symbols": ["W", "W", "W", "W", "W", "W", "W", "W", "W", "W", "W", "W", "W", "W", "W", "W", "W", "W", "W", "W", "W", "W", "W", "W", "W", "W", "W", "W", "W", "W", "W", "W", "W", "W", "W", "W", "W", "W", "W", "W", "W", "W", "W", "W", "W", "W", "W", "W", "W", "W", "W", "W", "W", "W", "W", "W", "W", "W", "W", "W", "W", "W", "W", "W", "W", "W", "W", "W", "W", "W", "W", "Ba", "W", "W", "W", "W", "W", "W", "W", "W", "W", "W", "W", "W", "W", "W", "W", "W", "W", "W", "W", "W", "W", "W", "W", "W", "W", "W", "W", "W", "W", "W", "W", "W", "W", "W", "W", "W"], "cell": [[9.5064, 0.0, 0.0], [0.0, 10.020625, 0.0], [0.0, 0.0, 18.675206]], "positions": [[2.374177, 4.044185, 14.537869], [3.590281, 2.006495, 15.765697], [3.659692, 5.012537, 16.671406], [2.0737, 3.02512, 17.687946], [0.490799, 1.010741, 0.030547], [3.651313, 4.025032, 1.003187], [2.071961, 2.020533, 2.020003], [2.066731, 5.036153, 3.035043], [3.597578, 3.025841, 3.967886], [1.158073, 2.006495, 13.310041], [2.671578, 0.002933, 12.399255], [2.674654, 3.02512, 11.387791], [1.095761, 1.010689, 10.370717], [9.019217, 9.038191, 9.401874], [2.676393, 2.020533, 8.380529], [1.094422, 0.023352, 7.355816], [1.150776, 3.025841, 6.432646], [2.374177, 1.000436, 5.200266], [3.957242, 9.057441, 14.536631], [5.171638, 7.020684, 15.762372], [5.243937, 0.002949, 16.674027], [3.65563, 8.043172, 17.694234], [2.071225, 6.021145, 0.022455], [5.235536, 9.038191, 0.998658], [3.6503, 7.026775, 2.001994], [3.653932, 0.023352, 3.044715], [5.120086, 8.064707, 3.958107], [2.742111, 7.020614, 13.311113], [4.253871, 5.012899, 12.40596], [4.259404, 8.042335, 11.380238], [2.677128, 6.021145, 10.378077], [1.097041, 4.025032, 9.397345], [4.248382, 7.028651, 8.40075], [2.681623, 5.036153, 7.365489], [2.7369, 8.046936, 6.440911], [3.871264, 6.010251, 5.169596], [5.541317, 4.038109, 14.536324], [6.760127, 2.004362, 15.764574], [6.830161, 5.013617, 16.663086], [5.238868, 3.025344, 17.692201], [3.652592, 1.010689, 0.029815], [6.817836, 4.013758, 0.972672], [5.238546, 1.986699, 2.003267], [5.17954, 5.002152, 2.933793], [6.760504, 2.921792, 3.923314], [4.32365, 2.005642, 13.308511], [5.838693, 0.003271, 12.401769], [5.843692, 3.025152, 11.383731], [4.257555, 1.010741, 10.369985], [2.676281, 9.041804, 9.393573], [5.841321, 1.986199, 8.396152], [4.254109, 0.027377, 7.356427], [4.34388, 3.041931, 6.434358], [5.527009, 0.966196, 5.193909], [7.127377, 9.058329, 14.537869], [8.343627, 7.021538, 15.760078], [8.416061, 0.003271, 16.673968], [6.825367, 8.040149, 17.693556], [5.236342, 6.024009, 0.001798], [8.410946, 9.037136, 0.995577], [6.816044, 7.030625, 1.97979], [6.825991, 0.00197, 3.033714], [8.414552, 8.082829, 3.913096], [5.911127, 7.021538, 13.31566], [7.424594, 5.013617, 12.412652], [7.429386, 8.040149, 11.382181], [5.846336, 6.026027, 10.405863], [4.258228, 4.023294, 9.406561], [7.43871, 7.030625, 8.420741], [5.816329, 5.019879, 7.521484], [5.840202, 8.082829, 6.487437], [7.127377, 5.732038, 5.200266], [8.713437, 4.038109, 14.539413], [0.424704, 2.005642, 15.767227], [0.494483, 5.012899, 16.669777], [8.411061, 3.025152, 17.692007], [6.825162, 1.001694, 0.022765], [0.490125, 4.023294, 0.993972], [8.413432, 1.986199, 2.004379], [8.438425, 5.019879, 2.879047], [0.404475, 3.041931, 3.966174], [7.494627, 2.004362, 13.311164], [9.010817, 0.002949, 12.40171], [9.015885, 3.025344, 11.383536], [7.429591, 1.001694, 10.377767], [5.843807, 9.037136, 9.404955], [9.016207, 1.986699, 8.397264], [7.428764, 0.00197, 7.366817], [7.49425, 2.921792, 6.477219], [8.727745, 0.966196, 5.206623], [0.791112, 9.057441, 14.539106], [2.006243, 7.020614, 15.764625], [2.076777, 0.002933, 16.676482], [0.488949, 8.042335, 17.695499], [8.408417, 6.026027, -0.005331], [2.072072, 9.041804, 1.006959], [0.499971, 7.028651, 1.999781], [0.494245, 0.027377, 3.044104], [2.011454, 8.046936, 3.959622], [9.083117, 7.020684, 13.313366], [1.088662, 5.012537, 12.404331], [1.092724, 8.043172, 11.381503], [9.018411, 6.024009, 10.398734], [7.436917, 4.013758, 9.42786], [1.098053, 7.026775, 8.398537], [9.075214, 5.002152, 7.466738], [9.134668, 8.064707, 6.442425], [0.87709, 6.010251, 5.230935]]}, "relaxed_by_dft_angstrom": {"symbols": ["W", "W", "W", "W", "W", "W", "W", "W", "W", "W", "W", "W", "W", "W", "W", "W", "W", "W", "W", "W", "W", "W", "W", "W", "W", "W", "W", "W", "W", "W", "W", "W", "W", "W", "W", "W", "W", "W", "W", "W", "W", "W", "W", "W", "W", "W", "W", "W", "W", "W", "W", "W", "W", "W", "W", "W", "W", "W", "W", "W", "W", "W", "W", "W", "W", "W", "W", "W", "W", "W", "W", "Ba", "W", "W", "W", "W", "W", "W", "W", "W", "W", "W", "W", "W", "W", "W", "W", "W", "W", "W", "W", "W", "W", "W", "W", "W", "W", "W", "W", "W", "W", "W", "W", "W", "W", "W", "W", "W"], "cell": [[9.5064, 0.0, 0.0], [0.0, 10.020625, 0.0], [0.0, 0.0, 18.675206]], "positions": [[2.374177, 4.046111, 14.537869], [3.583019, 2.007802, 15.765187], [3.654616, 5.012181, 16.674863], [2.069535, 3.024821, 17.687083], [0.486669, 1.011087, 0.034941], [3.65073, 4.027829, 1.007796], [2.068749, 2.015413, 2.020121], [2.067744, 5.0379, 3.029372], [3.612806, 3.029529, 3.965692], [1.165335, 2.007802, 13.31055], [2.67592, 0.001861, 12.397138], [2.678819, 3.024821, 11.388654], [1.100673, 1.011237, 10.366102], [9.020961, 9.037287, 9.399912], [2.679605, 2.015413, 8.380411], [1.096155, 0.020742, 7.350047], [1.135548, 3.029529, 6.43484], [2.374177, 1.00237, 5.200266], [3.957286, 9.058084, 14.535054], [5.163088, 7.021924, 15.759713], [5.237873, 0.002074, 16.676224], [3.649372, 8.043046, 17.694123], [2.064961, 6.023251, 0.022242], [5.233793, 9.037287, 1.000619], [3.640986, 7.025768, 2.00099], [3.652199, 0.020742, 3.050485], [5.121613, 8.054163, 3.963599], [2.749541, 7.021923, 13.31264], [4.257803, 5.011944, 12.404765], [4.263726, 8.042195, 11.378482], [2.683393, 6.023251, 10.37829], [1.097624, 4.027829, 9.392735], [4.264675, 7.027676, 8.392314], [2.680609, 5.0379, 7.371159], [2.7426, 8.042739, 6.438343], [3.847324, 5.977052, 5.163754], [5.542454, 4.03538, 14.534477], [6.752054, 2.002679, 15.763598], [6.826731, 5.013655, 16.662086], [5.236374, 3.025438, 17.691336], [3.647681, 1.011237, 0.03443], [6.815846, 4.01335, 0.974803], [5.236334, 1.983798, 2.004729], [5.195695, 5.008615, 2.943681], [6.778558, 2.929988, 3.918885], [4.328536, 2.00604, 13.307456], [5.842571, 0.002889, 12.400379], [5.84885, 3.026226, 11.384342], [4.261685, 1.011087, 10.365591], [2.680938, 9.039802, 9.389505], [5.841933, 1.986836, 8.396299], [4.260312, 0.019777, 7.346085], [4.331614, 3.050616, 6.437061], [5.523532, 0.984378, 5.196034], [7.127377, 9.056012, 14.537869], [8.335911, 7.024368, 15.760357], [8.412183, 0.002889, 16.675358], [6.819671, 8.042401, 17.690239], [5.233845, 6.025121, 0.002845], [8.406063, 9.038747, 0.997424], [6.800072, 7.029854, 1.982733], [6.82486, 0.004734, 3.043402], [8.401078, 8.077135, 3.91714], [5.918843, 7.024368, 13.315381], [7.428022, 5.013655, 12.413651], [7.435082, 8.042401, 11.385498], [5.852594, 6.028165, 10.401789], [4.263551, 4.026703, 9.402113], [7.454682, 7.029854, 8.417799], [5.833071, 5.021005, 7.507678], [5.853676, 8.077135, 6.483392], [7.127377, 5.746036, 5.200266], [8.7123, 4.03538, 14.541261], [0.419818, 2.00604, 15.768282], [0.49055, 5.011944, 16.670973], [8.405904, 3.026226, 17.691395], [6.820567, 1.003733, 0.025723], [0.484803, 4.026703, 0.998419], [8.412821, 1.986836, 2.004232], [8.421682, 5.021005, 2.892854], [0.41674, 3.050616, 3.96347], [7.502699, 2.002679, 13.31214], [9.016881, 0.002074, 12.399514], [9.01838, 3.025438, 11.384402], [7.434187, 1.003733, 10.374809], [5.84869, 9.038747, 9.403107], [9.01842, 1.983798, 8.395802], [7.429894, 0.004734, 7.35713], [7.476195, 2.929988, 6.481647], [8.731222, 0.984378, 5.204497], [0.791068, 9.058084, 14.540683], [1.998813, 7.021923, 15.763098], [2.072433, 0.001861, 16.678599], [0.484628, 8.042195, 17.697256], [8.40216, 6.028165, -0.001258], [2.067415, 9.039802, 1.011027], [0.483679, 7.027676, 2.008217], [0.488041, 0.019777, 3.054447], [2.005753, 8.042739, 3.962189], [9.091665, 7.021924, 13.316024], [1.093738, 5.012181, 12.400874], [1.098981, 8.043046, 11.381614], [9.020908, 6.025121, 10.397687], [7.438908, 4.01335, 9.425729], [1.107367, 7.025768, 8.399541], [9.059059, 5.008615, 7.456851], [9.133141, 8.054163, 6.436933], [0.901029, 5.977052, 5.236777]]}}, {"cell": "Σ5(310) tilt boundary with one Ba", "site": "in place of one W, 0.4 Å from site 1, with like sites only 2.57 Å apart, 13 neighbours at 2.51–3.46 Å and the next at 3.72", "energy_from_the_grain_eV": -2.341, "k_mesh": [4, 3, 2], "energy_eV": -1118441.687503003, "stress_GPa": [[3.7819, 0.0698, -0.761], [0.0698, 2.0387, 0.6551], [-0.761, 0.6551, -1.9683]], "total_site_moment_bohr_magnetons": 0.0, "start_made_by": "relaxation in the learned potential PET-OMat", "start_angstrom": {"symbols": ["W", "W", "W", "W", "W", "W", "W", "W", "W", "W", "W", "W", "W", "W", "W", "W", "W", "W", "W", "W", "W", "W", "W", "W", "W", "W", "W", "W", "W", "W", "W", "W", "W", "W", "W", "W", "W", "W", "W", "W", "W", "W", "W", "W", "W", "W", "W", "W", "W", "W", "W", "W", "W", "W", "W", "W", "W", "W", "W", "W", "W", "W", "W", "W", "W", "W", "W", "W", "W", "W", "W", "W", "W", "W", "W", "W", "W", "W", "W", "W", "W", "W", "W", "W", "W", "W", "W", "W", "W", "W", "W", "Ba", "W", "W", "W", "W", "W", "W", "W", "W", "W", "W", "W", "W", "W", "W", "W", "W"], "cell": [[9.5064, 0.0, 0.0], [0.0, 10.020625, 0.0], [0.0, 0.0, 18.675206]], "positions": [[2.399792, 3.837435, 14.515302], [3.668504, 1.935809, 15.801501], [3.777788, 4.886654, 16.770985], [2.122549, 2.970559, 17.747175], [0.529551, 0.979323, 0.059871], [3.6984, 3.983174, 1.060585], [2.107836, 1.974826, 2.048579], [2.104007, 5.008612, 3.070678], [3.622373, 3.0067, 3.975446], [1.075226, 2.006151, 13.262052], [2.632165, 0.057579, 12.331017], [2.629659, 3.063078, 11.344591], [1.048264, 1.040998, 10.325978], [8.960359, 9.066269, 9.342764], [2.64317, 2.0309, 8.359803], [1.053942, 0.037507, 7.32716], [1.129717, 3.040309, 6.437755], [2.375196, 0.994916, 5.204497], [4.030335, 9.196836, 14.469084], [5.34603, 6.987321, 15.853466], [5.297993, -0.034552, 16.712043], [3.733429, 8.010075, 17.774867], [2.115493, 5.98089, 0.072972], [5.275333, 8.999701, 1.037736], [3.691287, 6.982647, 2.059709], [3.684313, -0.002006, 3.071487], [5.203803, 8.021126, 3.969869], [2.650732, 7.159409, 13.034745], [4.199493, 5.04753, 12.399236], [4.23396, 8.088633, 11.298739], [2.633028, 6.040175, 10.320899], [1.051588, 4.050425, 9.37784], [4.22815, 7.033375, 8.361234], [2.642942, 5.044336, 7.340998], [2.716669, 8.045491, 6.430595], [3.959675, 6.001207, 5.210174], [5.549635, 4.059383, 14.548556], [6.806763, 1.983452, 15.781031], [6.879234, 4.960042, 16.722556], [5.299878, 2.983523, 17.741422], [3.696152, 0.975541, 0.068281], [6.865782, 3.990223, 1.049998], [5.278762, 1.971424, 2.046242], [5.272591, 5.007308, 3.084021], [6.792194, 3.008499, 3.971996], [4.267448, 2.021129, 13.295747], [5.805451, 0.041164, 12.381213], [5.798054, 3.062926, 11.369001], [4.226453, 1.042002, 10.338857], [2.639293, 9.072428, 9.332883], [5.810351, 2.032175, 8.366097], [4.22841, 0.039119, 7.331312], [4.301387, 3.042438, 6.438504], [5.54447, 0.996807, 5.203781], [7.135785, 9.06445, 14.525351], [8.305045, 6.998706, 15.776351], [8.461851, -0.024395, 16.689606], [6.883239, 8.007986, 17.751408], [5.287749, 5.977107, 0.08624], [8.454221, 9.003679, 1.036382], [6.860372, 6.988271, 2.050728], [6.85532, 0.001047, 3.082437], [8.372624, 8.019795, 3.968751], [5.802441, 7.058417, 13.322321], [7.373477, 5.057034, 12.420457], [7.37126, 8.062613, 11.354262], [5.803928, 6.040119, 10.362129], [4.22226, 4.0512, 9.380683], [7.391662, 7.031447, 8.366142], [5.812548, 5.046741, 7.350931], [5.884864, 8.044057, 6.432505], [7.127022, 5.999028, 5.210037], [8.728626, 4.061567, 14.539146], [0.485752, 1.969566, 15.773573], [0.476381, 4.905895, 16.802298], [8.45404, 2.983412, 17.73567], [6.869015, 0.960822, 0.066273], [0.524885, 3.982514, 1.063358], [8.44551, 1.972871, 2.044069], [8.44216, 5.007676, 3.081708], [0.452718, 3.005449, 3.975593], [7.448985, 2.043862, 13.297178], [8.950816, 0.035022, 12.340203], [8.958181, 3.063179, 11.353295], [7.384226, 1.040735, 10.339845], [5.817829, 9.068536, 9.351682], [8.976094, 2.03036, 8.36172], [7.393038, 0.037953, 7.334628], [7.467326, 3.040175, 6.437101], [8.711398, 0.993132, 5.202781], [0.764153, 9.28877, 14.453435], [2.048808, 6.779908, 15.486909], [2.122374, -0.030227, 16.720141], [0.506922, 8.009781, 17.764981], [8.446327, 5.981288, 0.082671], [2.109946, 9.001539, 1.04536], [0.522531, 6.983746, 2.058165], [0.51818, -0.001288, 3.069268], [2.033311, 8.01737, 3.972888], [9.010512, 7.086252, 13.274171], [1.036926, 5.028119, 12.398978], [1.013699, 8.087472, 11.28178], [8.96427, 6.040186, 10.351247], [7.387397, 4.050762, 9.383754], [1.053092, 7.031566, 8.356638], [8.978206, 5.044803, 7.347863], [9.05041, 8.042794, 6.430027], [0.789117, 5.996622, 5.209951]]}, "relaxed_by_dft_angstrom": {"symbols": ["W", "W", "W", "W", "W", "W", "W", "W", "W", "W", "W", "W", "W", "W", "W", "W", "W", "W", "W", "W", "W", "W", "W", "W", "W", "W", "W", "W", "W", "W", "W", "W", "W", "W", "W", "W", "W", "W", "W", "W", "W", "W", "W", "W", "W", "W", "W", "W", "W", "W", "W", "W", "W", "W", "W", "W", "W", "W", "W", "W", "W", "W", "W", "W", "W", "W", "W", "W", "W", "W", "W", "W", "W", "W", "W", "W", "W", "W", "W", "W", "W", "W", "W", "W", "W", "W", "W", "W", "W", "W", "W", "Ba", "W", "W", "W", "W", "W", "W", "W", "W", "W", "W", "W", "W", "W", "W", "W", "W"], "cell": [[9.5064, 0.0, 0.0], [0.0, 10.020625, 0.0], [0.0, 0.0, 18.675206]], "positions": [[2.411059, 3.87892, 14.500624], [3.645859, 1.934386, 15.791637], [3.777752, 4.906414, 16.77546], [2.11267, 2.978724, 17.735804], [0.525333, 0.981976, 0.055932], [3.692816, 3.989646, 1.058534], [2.100895, 1.978518, 2.047194], [2.098228, 5.007948, 3.072354], [3.612071, 3.002715, 3.975097], [1.091263, 2.010202, 13.265377], [2.635568, 0.055552, 12.3375], [2.633633, 3.061335, 11.34468], [1.054073, 1.034981, 10.329172], [8.964861, 9.063487, 9.347813], [2.64698, 2.027514, 8.35919], [1.058642, 0.035697, 7.331624], [1.134113, 3.037914, 6.436937], [2.36847, 0.992826, 5.206318], [4.071238, 9.189869, 14.470057], [5.35827, 6.996685, 15.864093], [5.291964, -0.032535, 16.724058], [3.725897, 8.012033, 17.779715], [2.115082, 5.99128, 0.075438], [5.271209, 9.006837, 1.042257], [3.682541, 6.982414, 2.065458], [3.676656, 9.9e-05, 3.07082], [5.193214, 8.020903, 3.972754], [2.612497, 7.134369, 13.070833], [4.197957, 5.051955, 12.411246], [4.228488, 8.080973, 11.31548], [2.632716, 6.039587, 10.328664], [1.055029, 4.046816, 9.375779], [4.232858, 7.033586, 8.36309], [2.64291, 5.044209, 7.342378], [2.727356, 8.042697, 6.432559], [3.954208, 6.001531, 5.20696], [5.552854, 4.050882, 14.546934], [6.794604, 1.97221, 15.776994], [6.884265, 4.965379, 16.711483], [5.28808, 2.988181, 17.733951], [3.688838, 0.981156, 0.068871], [6.862368, 3.996987, 1.043004], [5.273415, 1.975885, 2.043049], [5.269712, 5.007054, 3.086296], [6.78768, 3.008117, 3.966194], [4.269025, 2.024176, 13.288163], [5.809772, 0.041145, 12.384952], [5.803417, 3.061382, 11.368746], [4.228134, 1.038801, 10.340995], [2.641752, 9.066074, 9.346392], [5.814031, 2.030119, 8.366166], [4.232947, 0.038162, 7.335749], [4.305223, 3.040999, 6.437825], [5.537528, 1.001956, 5.203478], [7.146851, 9.075573, 14.509392], [8.318651, 7.012071, 15.777914], [8.455777, -0.023059, 16.694717], [6.879443, 8.013159, 17.752138], [5.288928, 5.985426, 0.092585], [8.450635, 9.010674, 1.034832], [6.855848, 6.989337, 2.04896], [6.850212, 0.000391, 3.087644], [8.366819, 8.018541, 3.967411], [5.808663, 7.053833, 13.323681], [7.373783, 5.052267, 12.411037], [7.372205, 8.062587, 11.347674], [5.802701, 6.037807, 10.361309], [4.225487, 4.051397, 9.381443], [7.395258, 7.030456, 8.362162], [5.812718, 5.046292, 7.349585], [5.894572, 8.045303, 6.429202], [7.121023, 5.995992, 5.207161], [8.736823, 4.062943, 14.533654], [0.47351, 1.974156, 15.775282], [0.495709, 4.920642, 16.784072], [8.446948, 2.990174, 17.723012], [6.865722, 0.965296, 0.067645], [0.523263, 3.989306, 1.058138], [8.439556, 1.97673, 2.041411], [8.436023, 5.00778, 3.079002], [0.446885, 3.004278, 3.973886], [7.456224, 2.041172, 13.296942], [8.959096, 0.036279, 12.349731], [8.966409, 3.057823, 11.351972], [7.387527, 1.038377, 10.342302], [5.816468, 9.064337, 9.360092], [8.980135, 2.028279, 8.360265], [7.397264, 0.037142, 7.33976], [7.471119, 3.035027, 6.434707], [8.7067, 0.989503, 5.202262], [0.776098, 9.225832, 14.447091], [2.10445, 6.751817, 15.49949], [2.118961, -0.03291, 16.722688], [0.509783, 8.007121, 17.754968], [8.445585, 5.986669, 0.077563], [2.103747, 9.003809, 1.048193], [0.517455, 6.986221, 2.059929], [0.512363, 0.001348, 3.067116], [2.024055, 8.019162, 3.98106], [8.986513, 7.084707, 13.262009], [1.027182, 5.025871, 12.387693], [1.020762, 8.083435, 11.292193], [8.964403, 6.039043, 10.347516], [7.391227, 4.050142, 9.382071], [1.056889, 7.029372, 8.35799], [8.978394, 5.04496, 7.343555], [9.061, 8.043059, 6.424148], [0.782043, 5.994819, 5.207614]]}}, {"cell": "clean Σ5(210) tilt boundary", "k_mesh": [4, 5, 2], "energy_eV": -873348.3189772194, "stress_GPa": [[3.3706, -0.0, -0.0], [-0.0, 5.5311, -0.2072], [-0.0, -0.2072, -0.4242]], "total_site_moment_bohr_magnetons": 0.0, "start_made_by": "relaxation in the learned potential PET-OMat", "start_angstrom": {"symbols": ["W", "W", "W", "W", "W", "W", "W", "W", "W", "W", "W", "W", "W", "W", "W", "W", "W", "W", "W", "W", "W", "W", "W", "W", "W", "W", "W", "W", "W", "W", "W", "W", "W", "W", "W", "W", "W", "W", "W", "W", "W", "W", "W", "W", "W", "W", "W", "W", "W", "W", "W", "W", "W", "W", "W", "W", "W", "W", "W", "W", "W", "W", "W", "W", "W", "W", "W", "W", "W", "W", "W", "W", "W", "W", "W", "W", "W", "W", "W", "W", "W", "W", "W", "W"], "cell": [[9.5064, 0.0, 0.0], [0.0, 7.085652, -0.0], [0.0, 3.306638, 20.520443]], "positions": [[3.970209, 3.600212, 15.519647], [0.779628, 8.123897, 16.835357], [2.358479, 5.814654, 17.08991], [0.761426, 3.705088, 18.057112], [2.355851, 8.637612, 18.879548], [0.770476, 6.485884, 19.421484], [2.352271, 4.395196, 20.117152], [0.767871, 5.997324, 0.43363], [2.354876, 3.906635, 1.129298], [0.771451, 1.754907, 1.671234], [2.345826, 6.687431, 2.49367], [0.774079, 4.577866, 3.460872], [2.364028, 2.268622, 3.715425], [8.723409, 6.792307, 5.031135], [2.373225, 8.440734, 14.781387], [0.788469, 6.260238, 14.281491], [2.377151, 4.167662, 13.43645], [0.790632, 9.103131, 12.713477], [2.374877, 6.957608, 12.073892], [0.790309, 4.85036, 11.343354], [2.374733, 2.725587, 10.60598], [0.790333, 7.666932, 9.944802], [2.374709, 5.542159, 9.207428], [0.790477, 3.434911, 8.47689], [2.375032, 1.289388, 7.837305], [0.792751, 6.224857, 7.114332], [2.372869, 4.132281, 6.269291], [0.788825, 1.951785, 5.769395], [7.139009, 3.600212, 15.519647], [3.948428, 8.123897, 16.835357], [5.527279, 5.814654, 17.08991], [3.930226, 3.705088, 18.057112], [5.524651, 8.637612, 18.879548], [3.939276, 6.485884, 19.421484], [5.521071, 4.395196, 20.117152], [3.936671, 5.997324, 0.43363], [5.523676, 3.906635, 1.129298], [3.940251, 1.754907, 1.671234], [5.514626, 6.687431, 2.49367], [3.942879, 4.577866, 3.460872], [5.532828, 2.268622, 3.715425], [2.385809, 6.792307, 5.031135], [5.542025, 8.440734, 14.781387], [3.957269, 6.260238, 14.281491], [5.545951, 4.167662, 13.43645], [3.959432, 9.103131, 12.713477], [5.543677, 6.957608, 12.073892], [3.959109, 4.85036, 11.343354], [5.543533, 2.725587, 10.60598], [3.959133, 7.666932, 9.944802], [5.543509, 5.542159, 9.207428], [3.959277, 3.434911, 8.47689], [5.543832, 1.289388, 7.837305], [3.961551, 6.224857, 7.114332], [5.541669, 4.132281, 6.269291], [3.957625, 1.951785, 5.769395], [0.801409, 3.600212, 15.519647], [7.117228, 8.123897, 16.835357], [8.696079, 5.814654, 17.08991], [7.099026, 3.705088, 18.057112], [8.693451, 8.637612, 18.879548], [7.108076, 6.485884, 19.421484], [8.689871, 4.395196, 20.117152], [7.105471, 5.997324, 0.43363], [8.692476, 3.906635, 1.129298], [7.109051, 1.754907, 1.671234], [8.683426, 6.687431, 2.49367], [7.111679, 4.577866, 3.460872], [8.701628, 2.268622, 3.715425], [5.554609, 6.792307, 5.031135], [8.710825, 8.440734, 14.781387], [7.126069, 6.260238, 14.281491], [8.714751, 4.167662, 13.43645], [7.128232, 9.103131, 12.713477], [8.712477, 6.957608, 12.073892], [7.127909, 4.85036, 11.343354], [8.712333, 2.725587, 10.60598], [7.127933, 7.666932, 9.944802], [8.712309, 5.542159, 9.207428], [7.128077, 3.434911, 8.47689], [8.712632, 1.289388, 7.837305], [7.130351, 6.224857, 7.114332], [8.710469, 4.132281, 6.269291], [7.126425, 1.951785, 5.769395]]}, "relaxed_by_dft_angstrom": {"symbols": ["W", "W", "W", "W", "W", "W", "W", "W", "W", "W", "W", "W", "W", "W", "W", "W", "W", "W", "W", "W", "W", "W", "W", "W", "W", "W", "W", "W", "W", "W", "W", "W", "W", "W", "W", "W", "W", "W", "W", "W", "W", "W", "W", "W", "W", "W", "W", "W", "W", "W", "W", "W", "W", "W", "W", "W", "W", "W", "W", "W", "W", "W", "W", "W", "W", "W", "W", "W", "W", "W", "W", "W", "W", "W", "W", "W", "W", "W", "W", "W", "W", "W", "W", "W"], "cell": [[9.5064, 0.0, 0.0], [0.0, 7.085652, 0.0], [0.0, 3.306638, 20.520443]], "positions": [[3.996915, 3.588903, 15.539296], [0.775267, 8.171619, 16.817255], [2.34788, 5.810677, 17.122332], [0.736823, 3.701571, 18.064305], [2.341086, 8.6205, 18.886133], [0.757346, 6.487982, 19.422564], [2.335511, 4.38627, 20.125752], [0.751111, 6.006249, 0.42503], [2.341746, 3.904537, 1.128218], [0.756686, 1.772019, 1.664649], [2.321223, 6.690948, 2.486477], [0.76348, 4.581842, 3.42845], [2.359667, 2.2209, 3.733527], [8.750115, 6.803617, 5.011486], [2.380183, 8.383916, 14.762069], [0.794782, 6.221426, 14.262288], [2.389247, 4.145923, 13.441897], [0.799712, 9.100869, 12.711982], [2.382005, 6.95183, 12.055969], [0.797826, 4.84338, 11.342468], [2.383155, 2.723658, 10.603787], [0.798755, 7.668861, 9.946995], [2.382226, 5.549139, 9.208314], [0.797605, 3.440689, 8.494813], [2.384112, 1.29165, 7.8388], [0.804847, 6.246596, 7.108885], [2.379182, 4.171093, 6.288494], [0.795783, 2.008603, 5.788713], [7.165715, 3.588903, 15.539296], [3.944067, 8.171619, 16.817255], [5.51668, 5.810677, 17.122332], [3.905623, 3.701571, 18.064305], [5.509886, 8.6205, 18.886133], [3.926146, 6.487982, 19.422564], [5.504311, 4.38627, 20.125752], [3.919911, 6.006249, 0.42503], [5.510546, 3.904537, 1.128218], [3.925486, 1.772019, 1.664649], [5.490023, 6.690948, 2.486477], [3.93228, 4.581842, 3.42845], [5.528467, 2.2209, 3.733527], [2.412515, 6.803617, 5.011486], [5.548983, 8.383916, 14.762069], [3.963582, 6.221426, 14.262288], [5.558047, 4.145923, 13.441897], [3.968512, 9.100869, 12.711982], [5.550805, 6.95183, 12.055969], [3.966626, 4.84338, 11.342468], [5.551955, 2.723658, 10.603787], [3.967555, 7.668861, 9.946995], [5.551026, 5.549139, 9.208314], [3.966405, 3.440689, 8.494813], [5.552912, 1.29165, 7.8388], [3.973647, 6.246596, 7.108885], [5.547982, 4.171093, 6.288494], [3.964583, 2.008603, 5.788713], [0.828115, 3.588903, 15.539296], [7.112867, 8.171619, 16.817255], [8.68548, 5.810677, 17.122332], [7.074423, 3.701571, 18.064305], [8.678686, 8.6205, 18.886133], [7.094946, 6.487982, 19.422564], [8.673111, 4.38627, 20.125752], [7.088711, 6.006249, 0.42503], [8.679346, 3.904537, 1.128218], [7.094286, 1.772019, 1.664649], [8.658823, 6.690948, 2.486477], [7.10108, 4.581842, 3.42845], [8.697267, 2.2209, 3.733527], [5.581315, 6.803617, 5.011486], [8.717783, 8.383916, 14.762069], [7.132382, 6.221426, 14.262288], [8.726847, 4.145923, 13.441897], [7.137312, 9.100869, 12.711982], [8.719605, 6.95183, 12.055969], [7.135426, 4.84338, 11.342468], [8.720755, 2.723658, 10.603787], [7.136355, 7.668861, 9.946995], [8.719826, 5.549139, 9.208314], [7.135205, 3.440689, 8.494813], [8.721712, 1.29165, 7.8388], [7.142447, 6.246596, 7.108885], [8.716782, 4.171093, 6.288494], [7.133383, 2.008603, 5.788713]]}}, {"cell": "Σ5(210) tilt boundary with one Ba", "site": "in place of one W, 0.3 Å from site 1, 1 neighbour at 2.56 Å and the next at 2.98", "energy_from_the_grain_eV": -4.056, "k_mesh": [4, 5, 2], "energy_eV": -868911.932607848, "stress_GPa": [[1.336, 0.0128, -0.2053], [0.0128, 2.7283, -0.9883], [-0.2053, -0.9883, -4.39]], "total_site_moment_bohr_magnetons": 0.0, "start_made_by": "relaxation in the learned potential PET-OMat", "start_angstrom": {"symbols": ["W", "W", "W", "W", "W", "W", "W", "W", "W", "W", "W", "W", "W", "W", "W", "W", "W", "W", "W", "W", "W", "W", "W", "W", "W", "W", "W", "W", "Ba", "W", "W", "W", "W", "W", "W", "W", "W", "W", "W", "W", "W", "W", "W", "W", "W", "W", "W", "W", "W", "W", "W", "W", "W", "W", "W", "W", "W", "W", "W", "W", "W", "W", "W", "W", "W", "W", "W", "W", "W", "W", "W", "W", "W", "W", "W", "W", "W", "W", "W", "W", "W", "W", "W", "W"], "cell": [[9.5064, 0.0, 0.0], [0.0, 7.085652, 0.0], [0.0, 3.306638, 20.520443]], "positions": [[3.741346, 3.601705, 15.51816], [0.762157, 8.24619, 16.816677], [2.358793, 5.847826, 17.155591], [0.735009, 3.770616, 18.093453], [2.354618, 8.70179, 18.893287], [0.780015, 6.576992, 19.472784], [2.352607, 4.463723, 20.157272], [0.772507, 6.079159, 0.448284], [2.356251, 3.986649, 1.17153], [0.785845, 1.850361, 1.71248], [2.344733, 6.76652, 2.493263], [0.778098, 4.660036, 3.478439], [2.365047, 2.290809, 3.758975], [8.727408, 6.826511, 5.015506], [2.376404, 8.27766, 14.728789], [0.768669, 6.143665, 14.255391], [2.381548, 4.060727, 13.319636], [0.798754, 9.022959, 12.672727], [2.376569, 6.876654, 12.021619], [0.787221, 4.779877, 11.294488], [2.377865, 2.650969, 10.557031], [0.796999, 7.603452, 9.90441], [2.376956, 5.493994, 9.161772], [0.793573, 3.388436, 8.470723], [2.378526, 1.238982, 7.815541], [0.798603, 6.19288, 7.068308], [2.375751, 4.138442, 6.283441], [0.793385, 1.975027, 5.785872], [7.149385, 3.68343, 15.793938], [3.967936, 8.24619, 16.816677], [5.449156, 5.922644, 17.354591], [3.954457, 3.770616, 18.093453], [5.527642, 8.690517, 18.915039], [3.932487, 6.576992, 19.472784], [5.504649, 4.461554, 20.226036], [3.932706, 6.079159, 0.448284], [5.516954, 3.984323, 1.189783], [3.92339, 1.850361, 1.71248], [5.497805, 6.766944, 2.505693], [3.939487, 4.660036, 3.478439], [5.523845, 2.290786, 3.762938], [2.396185, 6.826445, 5.007029], [5.517636, 8.26409, 14.704736], [3.982833, 6.143665, 14.255391], [5.514438, 4.072341, 13.328314], [3.958298, 9.022959, 12.672727], [5.544836, 6.893431, 11.983258], [3.96669, 4.779877, 11.294488], [5.544953, 2.6546, 10.553497], [3.95873, 7.603452, 9.90441], [5.545861, 5.49233, 9.165886], [3.959564, 3.388436, 8.470723], [5.54593, 1.240246, 7.811999], [3.964492, 6.19288, 7.068308], [5.543341, 4.139352, 6.2833], [3.959422, 1.975027, 5.785872], [1.051024, 3.601705, 15.51816], [7.118247, 7.968144, 16.832386], [8.77483, 5.922644, 17.354591], [7.097933, 3.760234, 18.37797], [8.687993, 8.690517, 18.915039], [7.109451, 6.583545, 19.553773], [8.706964, 4.461554, 20.226036], [7.105807, 6.068944, 0.499212], [8.701947, 3.984323, 1.189783], [7.107818, 1.842891, 1.741635], [8.69806, 6.766944, 2.505693], [7.111993, 4.649118, 3.518995], [8.712648, 2.290786, 3.762938], [5.571362, 6.826511, 5.015506], [8.741571, 8.26409, 14.704736], [7.128951, 6.19957, 14.046155], [8.755057, 4.072341, 13.328314], [7.131726, 9.050584, 12.661706], [8.714701, 6.893431, 11.983258], [7.130156, 4.771738, 11.26284], [8.717176, 2.6546, 10.553497], [7.131065, 7.612852, 9.901991], [8.714451, 5.49233, 9.165886], [7.129769, 3.384625, 8.462024], [8.717521, 1.240246, 7.811999], [7.134748, 6.194456, 7.072795], [8.71456, 4.139352, 6.2833], [7.129604, 1.978085, 5.778986]]}, "relaxed_by_dft_angstrom": {"symbols": ["W", "W", "W", "W", "W", "W", "W", "W", "W", "W", "W", "W", "W", "W", "W", "W", "W", "W", "W", "W", "W", "W", "W", "W", "W", "W", "W", "W", "Ba", "W", "W", "W", "W", "W", "W", "W", "W", "W", "W", "W", "W", "W", "W", "W", "W", "W", "W", "W", "W", "W", "W", "W", "W", "W", "W", "W", "W", "W", "W", "W", "W", "W", "W", "W", "W", "W", "W", "W", "W", "W", "W", "W", "W", "W", "W", "W", "W", "W", "W", "W", "W", "W", "W", "W"], "cell": [[9.5064, 0.0, 0.0], [0.0, 7.085652, 0.0], [0.0, 3.306638, 20.520443]], "positions": [[3.752094, 3.58189, 15.496], [0.758984, 8.195013, 16.817659], [2.353364, 5.823745, 17.16088], [0.733053, 3.761066, 18.097998], [2.3483, 8.707448, 18.886404], [0.768094, 6.570508, 19.47046], [2.343165, 4.460182, 20.15732], [0.759049, 6.071374, 0.444925], [2.346117, 3.981924, 1.160484], [0.774296, 1.837679, 1.703281], [2.32018, 6.747654, 2.508137], [0.770701, 4.633839, 3.462171], [2.364882, 2.269433, 3.750345], [8.766916, 6.830213, 5.017407], [2.374951, 8.303725, 14.7309], [0.772434, 6.149765, 14.267298], [2.380137, 4.075957, 13.308403], [0.803905, 9.0353, 12.6768], [2.381089, 6.899326, 12.022678], [0.789024, 4.794463, 11.308795], [2.383422, 2.66283, 10.558096], [0.803043, 7.617575, 9.909772], [2.383585, 5.509866, 9.165759], [0.799542, 3.405914, 8.473733], [2.387552, 1.254096, 7.820921], [0.810543, 6.208905, 7.083239], [2.383946, 4.145476, 6.281494], [0.803256, 1.985199, 5.792039], [7.150028, 3.615706, 15.801449], [3.963249, 8.207266, 16.813805], [5.437345, 5.914605, 17.316983], [3.951245, 3.760119, 18.080958], [5.524766, 8.697054, 18.901156], [3.926844, 6.570236, 19.463243], [5.495904, 4.465029, 20.211817], [3.920468, 6.072557, 0.441377], [5.507991, 3.977955, 1.178224], [3.914815, 1.839769, 1.700578], [5.473682, 6.750478, 2.50932], [3.935119, 4.635482, 3.461436], [5.519995, 2.269838, 3.75619], [2.41657, 6.81996, 5.019448], [5.517062, 8.287354, 14.717006], [3.978731, 6.153619, 14.263246], [5.525006, 4.08567, 13.333829], [3.956924, 9.035695, 12.674578], [5.549973, 6.907869, 11.996966], [3.975934, 4.794396, 11.308705], [5.55265, 2.666581, 10.557495], [3.965336, 7.617153, 9.908195], [5.554869, 5.508334, 9.173247], [3.969389, 3.405967, 8.472853], [5.555305, 1.255912, 7.81645], [3.978874, 6.208261, 7.07966], [5.552368, 4.146253, 6.282502], [3.967243, 1.982452, 5.7918], [1.048521, 3.584555, 15.519618], [7.108987, 7.891675, 16.836982], [8.772052, 5.919643, 17.325522], [7.096795, 3.757889, 18.355797], [8.678041, 8.695712, 18.900855], [7.100395, 6.573327, 19.553079], [8.697714, 4.463184, 20.21469], [7.092686, 6.072313, 0.489301], [8.689808, 3.976657, 1.178958], [7.097052, 1.832136, 1.736453], [8.66475, 6.746831, 2.513833], [7.106418, 4.630173, 3.50743], [8.713277, 2.268956, 3.755856], [5.588164, 6.830391, 5.014751], [8.738716, 8.28536, 14.717753], [7.133009, 6.206845, 14.093035], [8.747604, 4.084112, 13.335159], [7.133873, 9.057981, 12.675238], [8.719139, 6.907075, 11.997094], [7.135782, 4.791142, 11.271799], [8.720913, 2.666485, 10.55812], [7.137297, 7.626408, 9.904376], [8.718663, 5.508521, 9.173698], [7.137598, 3.400994, 8.462513], [8.726584, 1.256437, 7.816566], [7.147507, 6.210689, 7.076654], [8.722179, 4.147309, 6.28191], [7.138669, 1.986714, 5.781773]]}}, {"cell": "Σ5(210) tilt boundary with one Ba", "site": "in place of one W, 0.3 Å from site 4, 1 neighbour at 2.54 Å and the next at 3.00", "energy_from_the_grain_eV": -3.759, "k_mesh": [4, 5, 2], "energy_eV": -868911.6426129818, "stress_GPa": [[1.2113, -0.0163, -0.2739], [-0.0163, 2.1982, 1.4819], [-0.2739, 1.4819, -4.3054]], "total_site_moment_bohr_magnetons": 0.0, "start_made_by": "relaxation in the learned potential PET-OMat", "start_angstrom": {"symbols": ["W", "W", "W", "Ba", "W", "W", "W", "W", "W", "W", "W", "W", "W", "W", "W", "W", "W", "W", "W", "W", "W", "W", "W", "W", "W", "W", "W", "W", "W", "W", "W", "W", "W", "W", "W", "W", "W", "W", "W", "W", "W", "W", "W", "W", "W", "W", "W", "W", "W", "W", "W", "W", "W", "W", "W", "W", "W", "W", "W", "W", "W", "W", "W", "W", "W", "W", "W", "W", "W", "W", "W", "W", "W", "W", "W", "W", "W", "W", "W", "W", "W", "W", "W", "W"], "cell": [[9.5064, 0.0, 0.0], [0.0, 7.085652, 0.0], [0.0, 3.306638, 20.520443]], "positions": [[3.980415, 3.616273, 15.573105], [0.780646, 7.809678, 16.83938], [2.497858, 5.762854, 16.35985], [0.760332, 3.740139, 17.858279], [2.380725, 8.453805, 18.972411], [0.77185, 6.422329, 19.642588], [2.376307, 4.263626, 20.289768], [0.768206, 5.902936, 0.507907], [2.360637, 3.811818, 1.225089], [0.770217, 1.661207, 1.782745], [2.356574, 6.604291, 2.557665], [0.774392, 4.523836, 3.496637], [2.371097, 2.169416, 3.792266], [8.741068, 6.805052, 5.05473], [2.369633, 8.481694, 14.769399], [0.79135, 6.348858, 14.133048], [2.404471, 4.255282, 13.409498], [0.794125, 9.192436, 12.678451], [2.38277, 7.06047, 12.021813], [0.792555, 4.93547, 11.314072], [2.380852, 2.815001, 10.599657], [0.793464, 7.755459, 9.933125], [2.379478, 5.622516, 9.210931], [0.792168, 3.511242, 8.495399], [2.378954, 1.353183, 7.857736], [0.797147, 6.299703, 7.136835], [2.377232, 4.210721, 6.294215], [0.792003, 2.042247, 5.83167], [7.149553, 3.616273, 15.573105], [3.931724, 8.144814, 16.834607], [5.527592, 5.719348, 17.23976], [4.042797, 3.593502, 18.170077], [5.523417, 8.481596, 18.934511], [3.914829, 6.366448, 19.44393], [5.521406, 4.278887, 20.224453], [3.945131, 5.888295, 0.485657], [5.52505, 3.803783, 1.169886], [3.940119, 1.683327, 1.726587], [5.513532, 6.609094, 2.532089], [3.946091, 4.517603, 3.494808], [5.533846, 2.180317, 3.790088], [2.3889, 6.805052, 5.05473], [5.545203, 8.488201, 14.7765], [3.978445, 6.342593, 14.200296], [5.550347, 4.250849, 13.448497], [3.964756, 9.20113, 12.707906], [5.545368, 7.062585, 12.021861], [3.971844, 4.93687, 11.323581], [5.546664, 2.815945, 10.602963], [3.964954, 7.757129, 9.941539], [5.545755, 5.620672, 9.211351], [3.961651, 3.510989, 8.495029], [5.547325, 1.352514, 7.857938], [3.967151, 6.301388, 7.129485], [5.54455, 4.21393, 6.293593], [3.964681, 2.039336, 5.828651], [0.811784, 3.584884, 15.282283], [7.135967, 8.144814, 16.834607], [8.557326, 5.762854, 16.35985], [6.984267, 3.593502, 18.170077], [8.666109, 8.453805, 18.972411], [7.135271, 6.366448, 19.44393], [8.666505, 4.263626, 20.289768], [7.097681, 5.888295, 0.485657], [8.689463, 3.811818, 1.225089], [7.106715, 1.683327, 1.726587], [8.67049, 6.604291, 2.557665], [7.109092, 4.517603, 3.494808], [8.696595, 2.169416, 3.792266], [5.564984, 6.804432, 5.038254], [8.720773, 8.481694, 14.769399], [7.110655, 6.342593, 14.200296], [8.696223, 4.255282, 13.409498], [7.129894, 9.20113, 12.707906], [8.707966, 7.06047, 12.021813], [7.119666, 4.93687, 11.323581], [8.712475, 2.815001, 10.599657], [7.128374, 7.757129, 9.941539], [8.712032, 5.622516, 9.210931], [7.129085, 3.510989, 8.495029], [8.715696, 1.353183, 7.857736], [7.133543, 6.301388, 7.129485], [8.711868, 4.210721, 6.294215], [7.125725, 2.039336, 5.828651]]}, "relaxed_by_dft_angstrom": {"symbols": ["W", "W", "W", "Ba", "W", "W", "W", "W", "W", "W", "W", "W", "W", "W", "W", "W", "W", "W", "W", "W", "W", "W", "W", "W", "W", "W", "W", "W", "W", "W", "W", "W", "W", "W", "W", "W", "W", "W", "W", "W", "W", "W", "W", "W", "W", "W", "W", "W", "W", "W", "W", "W", "W", "W", "W", "W", "W", "W", "W", "W", "W", "W", "W", "W", "W", "W", "W", "W", "W", "W", "W", "W", "W", "W", "W", "W", "W", "W", "W", "W", "W", "W", "W", "W"], "cell": [[9.5064, 0.0, 0.0], [0.0, 7.085652, 0.0], [0.0, 3.306638, 20.520443]], "positions": [[3.945992, 3.611604, 15.553274], [0.784085, 7.696702, 16.872532], [2.516001, 5.740157, 16.337352], [0.759782, 3.578572, 17.809408], [2.381154, 8.42089, 18.975173], [0.764831, 6.373235, 19.596212], [2.368662, 4.260269, 20.250693], [0.758466, 5.896417, 0.49641], [2.345562, 3.793904, 1.224999], [0.761318, 1.644171, 1.768444], [2.329207, 6.590732, 2.552108], [0.768802, 4.502555, 3.49226], [2.367008, 2.164291, 3.788638], [8.758173, 6.810658, 5.045554], [2.359588, 8.533406, 14.796057], [0.791362, 6.390161, 14.142944], [2.397007, 4.282065, 13.399501], [0.794092, 9.21173, 12.682135], [2.382895, 7.078298, 12.03655], [0.796768, 4.955938, 11.310971], [2.383711, 2.828841, 10.603591], [0.798445, 7.769495, 9.932689], [2.386471, 5.638361, 9.208555], [0.798376, 3.525149, 8.494465], [2.386184, 1.366475, 7.858511], [0.811159, 6.313761, 7.129286], [2.385086, 4.218589, 6.293239], [0.799022, 2.057169, 5.828273], [7.150553, 3.614716, 15.544088], [3.935767, 8.103519, 16.858795], [5.525515, 5.694754, 17.254944], [4.052589, 3.56812, 18.170706], [5.520121, 8.47922, 18.945424], [3.917307, 6.355892, 19.465612], [5.515321, 4.268425, 20.230672], [3.933458, 5.879994, 0.495298], [5.516057, 3.80481, 1.184095], [3.928216, 1.66534, 1.721334], [5.488591, 6.596922, 2.542374], [3.938745, 4.498134, 3.498821], [5.530655, 2.17779, 3.792348], [2.426788, 6.808176, 5.048031], [5.542847, 8.538127, 14.795627], [3.969832, 6.385888, 14.22069], [5.546701, 4.283743, 13.450445], [3.963805, 9.21256, 12.717347], [5.54829, 7.082193, 12.035682], [3.976056, 4.956984, 11.328445], [5.550403, 2.831742, 10.607572], [3.970191, 7.772173, 9.944609], [5.551489, 5.634993, 9.204554], [3.968891, 3.523824, 8.490938], [5.555373, 1.365587, 7.859309], [3.980487, 6.314837, 7.133735], [5.549697, 4.222645, 6.290072], [3.971424, 2.049778, 5.82126], [0.794605, 3.591278, 15.267359], [7.129252, 8.098663, 16.858674], [8.556055, 5.745694, 16.340687], [6.972251, 3.566107, 18.158308], [8.661821, 8.41798, 18.975608], [7.123192, 6.352993, 19.464182], [8.659601, 4.258483, 20.249148], [7.089582, 5.880295, 0.494061], [8.684672, 3.793431, 1.224811], [7.100139, 1.664006, 1.721428], [8.651991, 6.591505, 2.549984], [7.105516, 4.500962, 3.498937], [8.695469, 2.167035, 3.7891], [5.602431, 6.806297, 5.035485], [8.726982, 8.532797, 14.79795], [7.118977, 6.386214, 14.218647], [8.697223, 4.282726, 13.399737], [7.130685, 9.212692, 12.716966], [8.714354, 7.07858, 12.03634], [7.12292, 4.957195, 11.328167], [8.717163, 2.829293, 10.603739], [7.132885, 7.772259, 9.944499], [8.716417, 5.638739, 9.207985], [7.134131, 3.524493, 8.491264], [8.723767, 1.367204, 7.858645], [7.149004, 6.315576, 7.134668], [8.71633, 4.220631, 6.293634], [7.13364, 2.053815, 5.822069]]}}], "run_times": ["r²SCAN equation of state in the DFT code (1 atoms): 12 s on 16 vCPUs (Intel Xeon).", "vibrations with the learned potential PET-OMat (128 atoms): 84 s on 16 vCPUs (AMD EPYC).", "search for sites, and vibrations, with the learned potential PET-OMat, 4 runs (84 to 128 atoms): 120 to 242 s each on 16 vCPUs (AMD EPYC, Intel Xeon).", "r²SCAN relaxation, 8 runs (84 to 128 atoms): 60 to 1,241 s each on 16 vCPUs (AMD EPYC, Intel Xeon).", "search for the boundary's structure with the learned potential PET-OMat, 3 runs (84 to 108 atoms): 39 to 58 s each on 16 vCPUs (AMD EPYC, Intel Xeon).", "r²SCAN relaxation, 3 runs (96 atoms): 114 to 267 s each on 60 vCPUs (AMD EPYC, Intel Xeon)."]}